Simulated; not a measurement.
{"material": "Pd in Au at 750 K", "family": "solutes at the grain boundaries of liners, plugs and other chip metals", "design": {"metal": "Au", "solute": "Pd", "kelvin": 750}, "subject": "A solute's segregation to high-angle grain boundaries of a metal", "method": "The DFT code: r²SCAN with PAW at 420 eV and Gaussian smearing of 0.2 eV, extrapolated to none, with spin where the host is Co, and a starting spin on solutes that may keep one. One solute lies in a crystal of 96 to 128 atoms, or at one of three high-angle boundaries in a periodic bicrystal of 80 to 112. The learned potential PET-OMat (or PET-MAD, for Ti, and for O and F in Co, Mo and W) picks up to four sites at each, and DFT relaxes them. The boundaries' widths, the harmonic vibrations and the thermal expansion come from such a potential. White and Coghlan's isotherm combines the sites. Each energy is corrected, from DFT's stress, for the strain that the cell would release if the grain could swell or the boundary widen. The boundary's stiffness is the potential's.", "check_against_measurements": {"summary": "No usable free energy of one solute was found measured in any of these metals, so the checks are on others. On fourteen pairs in Cu, Ni, Al, Pt and Nb, the change between two solutes was 0.28 eV off, against 0.46 for predicting no change, and on ten in Fe it was 0.55 against 0.35, mostly since P and S were 1.1 and 0.7 eV too strong, with nearly every large change in the right direction. The measured values were about 0.6 of ours, so the error grows with the strength. Four pairs in hcp metals were checked, which is too few for a verdict. Ca and Y in Mg (−0.37 and −0.25 eV) were near the −0.32 and −0.27 that we derived from single boundaries' profiles (Mouhib 2024, whose own value from the peak is about −0.16, and Robson 2016). Co and Cr in Zr were too strong by 1.2 and 0.5 eV, against tracer diffusion's −0.07 and 0 (Corvalán Moya 2007), and the cause is unchecked. In an as-grown Ru film, which needn't be at equilibrium, one impurity that segregates in our calculation wasn't enriched at the boundaries (Wang and co-workers). Nothing checks the deepest site or the added volume, and the clean boundaries' energies, which the reports print, failed a check against hot metals, by threefold in W and Mo.", "properties": {"free energy of segregation to the boundaries": {"bar": "unchecked", "least_change_taken_as_resolved": "0.7 eV"}}, "failed": {"a clean boundary's energy": "an error in a change of 0.60 in the logarithm, against a bar of 0.30 and 0.50 for predicting no change"}}, "limits": "Three ordered boundaries stand for a polycrystal's. The sites fill independently, so solutes neither attract nor repel one another, beyond their own images 5 to 10 Å away. Whether the solute would dissolve or precipitate isn't tested. A site is set aside if the boundary rebuilds around it and stays so without the solute. In the small cell one grain can slide about 1 Å towards a solute. Such sites are kept, and their number is rough. A solute with no preference comes out near −0.05 eV, since the sites that are counted can make several monolayers. The boundaries in Ti, hcp Co and Au include twins or other boundaries of low energy, since some that are more general rebuild in the potential. r²SCAN in the DFT code gives hcp Co a fault of −75 mJ/m², against a measured 27 (Korner 1983), and magnetises Pd, which is held nonmagnetic here. The causes are unchecked. A solute with spin starts from one state in each cell, and no lower one is sought. In test cells of non-magnetic metals, of which only Cu's had a grain boundary, other starts lowered none by more than 0.13 eV, except Co in Au (0.7 eV). At the twist boundaries of Ti and hcp Co, the k-mesh lacks some of the cell's symmetry along its long axis, which the DFT code may warn of. The effect wasn't measured.", "values": [{"property": "volume that one dissolved atom adds", "value": -2.882, "unit": "Å³"}, {"property": "free energy of segregation to the boundaries", "value": -0.065, "unit": "eV"}, {"property": "segregation energy at the deepest site that was calculated", "value": 0.01, "unit": "eV"}], "free_energy_of_segregation_eV_by_kelvin": {"400": -0.017, "500": -0.029, "600": -0.043, "700": -0.057, "800": -0.073, "900": -0.088}, "report": "Au is fcc here, with a = 4.124 Å and a bulk modulus of 153 GPa.\nIn the grain, Pd (in place of one Au, 12 neighbours at 2.89 Å and the next at 4.12) changes the volume by -2.88 Å³, or -16% of one Au atom's. The learned potential PET-OMat relaxed that cell, and r²SCAN's forces on it were too small to ask for a further step.\nThe energy to move one Pd from the grain to each site, without vibrations, so that a negative one attracts it. The learned potential PET-OMat picked and first relaxed these sites, and r²SCAN in the DFT code relaxed them further wherever its forces asked for that. A site's number names a place in that clean boundary, and is the same for every solute in this metal. Its count can take in other sites that are nearly alike.\n  Σ9(221) tilt, clean 0.28 J/m² at 0 K:\n    +0.01 eV, counted as 15.7 sites/nm² (in place of one Au, 0.0 Å from site 9, with like sites only 2.92 Å apart, 12 neighbours at 2.83–2.93 Å and the next at 4.07)\n    +0.12 eV, counted as 7.8 sites/nm² (in place of one Au, 0.1 Å from site 6, with like sites only 2.92 Å apart, 11 neighbours at 2.85–2.91 Å and the next at 4.11)\n    +0.14 eV, counted as 7.8 sites/nm² (in place of one Au, 0.1 Å from site 2, with like sites only 2.92 Å apart, 11 neighbours at 2.85–2.91 Å and the next at 3.74)\n  Σ11(113) tilt, clean 0.12 J/m² at 0 K:\n    +0.03 eV, counted as 21.3 sites/nm² (in place of one Au, 0.0 Å from site 4, with like sites only 2.86 Å apart, 12 neighbours at 2.85–2.97 Å and the next at 4.02)\n    +0.12 eV, counted as 14.2 sites/nm² (in place of one Au, 0.0 Å from site 1, with like sites only 2.75 Å apart, 11 neighbours at 2.73–2.95 Å and the next at 4.02)\n    +0.13 eV, counted as 7.1 sites/nm² (in place of one Au, 0.0 Å from site 3, with like sites only 2.92 Å apart, 12 neighbours at 2.90–2.97 Å and the next at 4.16)\n  Σ5(100) twist, clean 0.32 J/m² at 0 K:\n    +0.03 eV, counted as 18.8 sites/nm² (in place of one Au, 0.0 Å from site 5, 12 neighbours at 2.84–2.92 Å and the next at 4.06)\n    +0.04 eV, counted as 4.7 sites/nm² (in place of one Au, 0.0 Å from site 3, 12 neighbours at 2.84–3.09 Å and the next at 4.04)\n    +0.19 eV, counted as 18.8 sites/nm² (in place of one Au, 0.1 Å from site 1, with like sites only 2.70 Å apart, 10 neighbours at 2.68–2.94 Å and the next at 3.77)\nTo the three boundaries together, at 750 K and a quarter of a monolayer, the free energy of segregation is -0.06 eV. It would be -0.02 without the vibrations and thermal expansion, which are the learned potential's, on the structures that it relaxed.", "cells": [{"cell": "clean grain", "dft_version": "0.2.0", "k_mesh": [6, 6, 6], "energy_eV": -1421658.4147126144, "stress_GPa": [[-0.0061, 0.0, 0.0], [0.0, -0.0061, 0.0], [0.0, 0.0, -0.0061]], "total_site_moment_bohr_magnetons": 0.0, "start_made_by": "the ideal lattice", "start_angstrom": {"symbols": ["Au", "Au", "Au", "Au", "Au", "Au", "Au", "Au", "Au", "Au", "Au", "Au", "Au", "Au", "Au", "Au", "Au", "Au", "Au", "Au", "Au", "Au", "Au", "Au", "Au", "Au", "Au", "Au", "Au", "Au", "Au", "Au", "Au", "Au", "Au", "Au", "Au", "Au", "Au", "Au", "Au", "Au", "Au", "Au", "Au", "Au", "Au", "Au", "Au", "Au", "Au", "Au", "Au", "Au", "Au", "Au", "Au", "Au", "Au", "Au", "Au", "Au", "Au", "Au", "Au", "Au", "Au", "Au", "Au", "Au", "Au", "Au", "Au", "Au", "Au", "Au", "Au", "Au", "Au", "Au", "Au", "Au", "Au", "Au", "Au", "Au", "Au", "Au", "Au", "Au", "Au", "Au", "Au", "Au", "Au", "Au", "Au", "Au", "Au", "Au", "Au", "Au", "Au", "Au", "Au", "Au", "Au", "Au"], "cell": [[12.3729, 0.0, 0.0], [0.0, 12.3729, 0.0], [0.0, 0.0, 12.3729]], "positions": [[0.0, 0.0, 0.0], [0.0, 2.06215, 2.06215], [2.06215, 0.0, 2.06215], [2.06215, 2.06215, 0.0], [0.0, 0.0, 4.1243], [0.0, 2.06215, 6.18645], [2.06215, 0.0, 6.18645], [2.06215, 2.06215, 4.1243], [0.0, 0.0, 8.2486], [0.0, 2.06215, 10.31075], [2.06215, 0.0, 10.31075], [2.06215, 2.06215, 8.2486], [0.0, 4.1243, 0.0], [0.0, 6.18645, 2.06215], [2.06215, 4.1243, 2.06215], [2.06215, 6.18645, 0.0], [0.0, 4.1243, 4.1243], [0.0, 6.18645, 6.18645], [2.06215, 4.1243, 6.18645], [2.06215, 6.18645, 4.1243], [0.0, 4.1243, 8.2486], [0.0, 6.18645, 10.31075], [2.06215, 4.1243, 10.31075], [2.06215, 6.18645, 8.2486], [0.0, 8.2486, 0.0], [0.0, 10.31075, 2.06215], [2.06215, 8.2486, 2.06215], [2.06215, 10.31075, 0.0], [0.0, 8.2486, 4.1243], [0.0, 10.31075, 6.18645], [2.06215, 8.2486, 6.18645], [2.06215, 10.31075, 4.1243], [0.0, 8.2486, 8.2486], [0.0, 10.31075, 10.31075], [2.06215, 8.2486, 10.31075], [2.06215, 10.31075, 8.2486], [4.1243, 0.0, 0.0], [4.1243, 2.06215, 2.06215], [6.18645, 0.0, 2.06215], [6.18645, 2.06215, 0.0], [4.1243, 0.0, 4.1243], [4.1243, 2.06215, 6.18645], [6.18645, 0.0, 6.18645], [6.18645, 2.06215, 4.1243], [4.1243, 0.0, 8.2486], [4.1243, 2.06215, 10.31075], [6.18645, 0.0, 10.31075], [6.18645, 2.06215, 8.2486], [4.1243, 4.1243, 0.0], [4.1243, 6.18645, 2.06215], [6.18645, 4.1243, 2.06215], [6.18645, 6.18645, 0.0], [4.1243, 4.1243, 4.1243], [4.1243, 6.18645, 6.18645], [6.18645, 4.1243, 6.18645], [6.18645, 6.18645, 4.1243], [4.1243, 4.1243, 8.2486], [4.1243, 6.18645, 10.31075], [6.18645, 4.1243, 10.31075], [6.18645, 6.18645, 8.2486], [4.1243, 8.2486, 0.0], [4.1243, 10.31075, 2.06215], [6.18645, 8.2486, 2.06215], [6.18645, 10.31075, 0.0], [4.1243, 8.2486, 4.1243], [4.1243, 10.31075, 6.18645], [6.18645, 8.2486, 6.18645], [6.18645, 10.31075, 4.1243], [4.1243, 8.2486, 8.2486], [4.1243, 10.31075, 10.31075], [6.18645, 8.2486, 10.31075], [6.18645, 10.31075, 8.2486], [8.2486, 0.0, 0.0], [8.2486, 2.06215, 2.06215], [10.31075, 0.0, 2.06215], [10.31075, 2.06215, 0.0], [8.2486, 0.0, 4.1243], [8.2486, 2.06215, 6.18645], [10.31075, 0.0, 6.18645], [10.31075, 2.06215, 4.1243], [8.2486, 0.0, 8.2486], [8.2486, 2.06215, 10.31075], [10.31075, 0.0, 10.31075], [10.31075, 2.06215, 8.2486], [8.2486, 4.1243, 0.0], [8.2486, 6.18645, 2.06215], [10.31075, 4.1243, 2.06215], [10.31075, 6.18645, 0.0], [8.2486, 4.1243, 4.1243], [8.2486, 6.18645, 6.18645], [10.31075, 4.1243, 6.18645], [10.31075, 6.18645, 4.1243], [8.2486, 4.1243, 8.2486], [8.2486, 6.18645, 10.31075], [10.31075, 4.1243, 10.31075], [10.31075, 6.18645, 8.2486], [8.2486, 8.2486, 0.0], [8.2486, 10.31075, 2.06215], [10.31075, 8.2486, 2.06215], [10.31075, 10.31075, 0.0], [8.2486, 8.2486, 4.1243], [8.2486, 10.31075, 6.18645], [10.31075, 8.2486, 6.18645], [10.31075, 10.31075, 4.1243], [8.2486, 8.2486, 8.2486], [8.2486, 10.31075, 10.31075], [10.31075, 8.2486, 10.31075], [10.31075, 10.31075, 8.2486]]}, "relaxed_by_dft_angstrom": {"symbols": ["Au", "Au", "Au", "Au", "Au", "Au", "Au", "Au", "Au", "Au", "Au", "Au", "Au", "Au", "Au", "Au", "Au", "Au", "Au", "Au", "Au", "Au", "Au", "Au", "Au", "Au", "Au", "Au", "Au", "Au", "Au", "Au", "Au", "Au", "Au", "Au", "Au", "Au", "Au", "Au", "Au", "Au", "Au", "Au", "Au", "Au", "Au", "Au", "Au", "Au", "Au", "Au", "Au", "Au", "Au", "Au", "Au", "Au", "Au", "Au", "Au", "Au", "Au", "Au", "Au", "Au", "Au", "Au", "Au", "Au", "Au", "Au", "Au", "Au", "Au", "Au", "Au", "Au", "Au", "Au", "Au", "Au", "Au", "Au", "Au", "Au", "Au", "Au", "Au", "Au", "Au", "Au", "Au", "Au", "Au", "Au", "Au", "Au", "Au", "Au", "Au", "Au", "Au", "Au", "Au", "Au", "Au", "Au"], "cell": [[12.3729, 0.0, 0.0], [0.0, 12.3729, 0.0], [0.0, 0.0, 12.3729]], "positions": [[0.0, 0.0, 0.0], [0.0, 2.06215, 2.06215], [2.06215, 0.0, 2.06215], [2.06215, 2.06215, 0.0], [0.0, 0.0, 4.1243], [0.0, 2.06215, 6.18645], [2.06215, 0.0, 6.18645], [2.06215, 2.06215, 4.1243], [0.0, 0.0, 8.2486], [0.0, 2.06215, 10.31075], [2.06215, 0.0, 10.31075], [2.06215, 2.06215, 8.2486], [0.0, 4.1243, 0.0], [0.0, 6.18645, 2.06215], [2.06215, 4.1243, 2.06215], [2.06215, 6.18645, 0.0], [0.0, 4.1243, 4.1243], [0.0, 6.18645, 6.18645], [2.06215, 4.1243, 6.18645], [2.06215, 6.18645, 4.1243], [0.0, 4.1243, 8.2486], [0.0, 6.18645, 10.31075], [2.06215, 4.1243, 10.31075], [2.06215, 6.18645, 8.2486], [0.0, 8.2486, 0.0], [0.0, 10.31075, 2.06215], [2.06215, 8.2486, 2.06215], [2.06215, 10.31075, 0.0], [0.0, 8.2486, 4.1243], [0.0, 10.31075, 6.18645], [2.06215, 8.2486, 6.18645], [2.06215, 10.31075, 4.1243], [0.0, 8.2486, 8.2486], [0.0, 10.31075, 10.31075], [2.06215, 8.2486, 10.31075], [2.06215, 10.31075, 8.2486], [4.1243, 0.0, 0.0], [4.1243, 2.06215, 2.06215], [6.18645, 0.0, 2.06215], [6.18645, 2.06215, 0.0], [4.1243, 0.0, 4.1243], [4.1243, 2.06215, 6.18645], [6.18645, 0.0, 6.18645], [6.18645, 2.06215, 4.1243], [4.1243, 0.0, 8.2486], [4.1243, 2.06215, 10.31075], [6.18645, 0.0, 10.31075], [6.18645, 2.06215, 8.2486], [4.1243, 4.1243, 0.0], [4.1243, 6.18645, 2.06215], [6.18645, 4.1243, 2.06215], [6.18645, 6.18645, 0.0], [4.1243, 4.1243, 4.1243], [4.1243, 6.18645, 6.18645], [6.18645, 4.1243, 6.18645], [6.18645, 6.18645, 4.1243], [4.1243, 4.1243, 8.2486], [4.1243, 6.18645, 10.31075], [6.18645, 4.1243, 10.31075], [6.18645, 6.18645, 8.2486], [4.1243, 8.2486, 0.0], [4.1243, 10.31075, 2.06215], [6.18645, 8.2486, 2.06215], [6.18645, 10.31075, 0.0], [4.1243, 8.2486, 4.1243], [4.1243, 10.31075, 6.18645], [6.18645, 8.2486, 6.18645], [6.18645, 10.31075, 4.1243], [4.1243, 8.2486, 8.2486], [4.1243, 10.31075, 10.31075], [6.18645, 8.2486, 10.31075], [6.18645, 10.31075, 8.2486], [8.2486, 0.0, 0.0], [8.2486, 2.06215, 2.06215], [10.31075, 0.0, 2.06215], [10.31075, 2.06215, 0.0], [8.2486, 0.0, 4.1243], [8.2486, 2.06215, 6.18645], [10.31075, 0.0, 6.18645], [10.31075, 2.06215, 4.1243], [8.2486, 0.0, 8.2486], [8.2486, 2.06215, 10.31075], [10.31075, 0.0, 10.31075], [10.31075, 2.06215, 8.2486], [8.2486, 4.1243, 0.0], [8.2486, 6.18645, 2.06215], [10.31075, 4.1243, 2.06215], [10.31075, 6.18645, 0.0], [8.2486, 4.1243, 4.1243], [8.2486, 6.18645, 6.18645], [10.31075, 4.1243, 6.18645], [10.31075, 6.18645, 4.1243], [8.2486, 4.1243, 8.2486], [8.2486, 6.18645, 10.31075], [10.31075, 4.1243, 10.31075], [10.31075, 6.18645, 8.2486], [8.2486, 8.2486, 0.0], [8.2486, 10.31075, 2.06215], [10.31075, 8.2486, 2.06215], [10.31075, 10.31075, 0.0], [8.2486, 8.2486, 4.1243], [8.2486, 10.31075, 6.18645], [10.31075, 8.2486, 6.18645], [10.31075, 10.31075, 4.1243], [8.2486, 8.2486, 8.2486], [8.2486, 10.31075, 10.31075], [10.31075, 8.2486, 10.31075], [10.31075, 10.31075, 8.2486]]}}, {"cell": "grain with one Pd", "site": "in place of one Au, 12 neighbours at 2.89 Å and the next at 4.12", "energy_from_the_grain_eV": 0.0, "k_mesh": [6, 6, 6], "energy_eV": -1415481.0512407438, "stress_GPa": [[0.2264, -0.0, -0.0], [-0.0, 0.2264, -0.0], [-0.0, -0.0, 0.2264]], "total_site_moment_bohr_magnetons": 0.0, "start_made_by": "relaxation in the learned potential PET-OMat", "start_angstrom": {"symbols": ["Pd", "Au", "Au", "Au", "Au", "Au", "Au", "Au", "Au", "Au", "Au", "Au", "Au", "Au", "Au", "Au", "Au", "Au", "Au", "Au", "Au", "Au", "Au", "Au", "Au", "Au", "Au", "Au", "Au", "Au", "Au", "Au", "Au", "Au", "Au", "Au", "Au", "Au", "Au", "Au", "Au", "Au", "Au", "Au", "Au", "Au", "Au", "Au", "Au", "Au", "Au", "Au", "Au", "Au", "Au", "Au", "Au", "Au", "Au", "Au", "Au", "Au", "Au", "Au", "Au", "Au", "Au", "Au", "Au", "Au", "Au", "Au", "Au", "Au", "Au", "Au", "Au", "Au", "Au", "Au", "Au", "Au", "Au", "Au", "Au", "Au", "Au", "Au", "Au", "Au", "Au", "Au", "Au", "Au", "Au", "Au", "Au", "Au", "Au", "Au", "Au", "Au", "Au", "Au", "Au", "Au", "Au", "Au"], "cell": [[12.3729, 0.0, 0.0], [0.0, 12.3729, 0.0], [0.0, 0.0, 12.3729]], "positions": [[0.001141, 0.002503, 0.005775], [0.001141, 2.047709, 2.050981], [2.046348, 0.002503, 2.050981], [2.046348, 2.047709, 0.005775], [0.001141, 0.002503, 4.130347], [0.001141, 2.065063, 6.192225], [2.063701, 0.002503, 6.192225], [2.060024, 2.061386, 4.125465], [0.001141, 0.002503, 8.254103], [0.001141, 2.047709, 10.333469], [2.046348, 0.002503, 10.333469], [2.060024, 2.061386, 8.258985], [0.001141, 4.127075, 0.005775], [0.001141, 6.188953, 2.068335], [2.060024, 4.122193, 2.064658], [2.063701, 6.188953, 0.005775], [0.001141, 4.120018, 4.12329], [0.001141, 6.188953, 6.192225], [2.061578, 4.125734, 6.192225], [2.061578, 6.188953, 4.129006], [0.001141, 4.120018, 8.26116], [0.001141, 6.188953, 10.316116], [2.060024, 4.122193, 10.319792], [2.061578, 6.188953, 8.255444], [0.001141, 8.250831, 0.005775], [0.001141, 10.330197, 2.050981], [2.060024, 8.255713, 2.064658], [2.046348, 10.330197, 0.005775], [0.001141, 8.257888, 4.12329], [0.001141, 10.312844, 6.192225], [2.061578, 8.252172, 6.192225], [2.060024, 10.31652, 4.125465], [0.001141, 8.257888, 8.26116], [0.001141, 10.330197, 10.333469], [2.060024, 8.255713, 10.319792], [2.060024, 10.31652, 8.258985], [4.125714, 0.002503, 0.005775], [4.120831, 2.061386, 2.064658], [6.187591, 0.002503, 2.068335], [6.187591, 2.065063, 0.005775], [4.118657, 0.002503, 4.12329], [4.124372, 2.06294, 6.192225], [6.187591, 0.002503, 6.192225], [6.187591, 2.06294, 4.129006], [4.118657, 0.002503, 8.26116], [4.120831, 2.061386, 10.319792], [6.187591, 0.002503, 10.316116], [6.187591, 2.06294, 8.255444], [4.118657, 4.120018, 0.005775], [4.124372, 6.188953, 2.066212], [6.187591, 4.125734, 2.066212], [6.187591, 6.188953, 0.005775], [4.123424, 4.124786, 4.128058], [4.124452, 6.188953, 6.192225], [6.187591, 4.125813, 6.192225], [6.187591, 6.188953, 4.129085], [4.123424, 4.124786, 8.256392], [4.124372, 6.188953, 10.318238], [6.187591, 4.125734, 10.318238], [6.187591, 6.188953, 8.255365], [4.118657, 8.257888, 0.005775], [4.120831, 10.31652, 2.064658], [6.187591, 8.252172, 2.066212], [6.187591, 10.312844, 0.005775], [4.123424, 8.25312, 4.128058], [4.124372, 10.314966, 6.192225], [6.187591, 8.252093, 6.192225], [6.187591, 10.314966, 4.129006], [4.123424, 8.25312, 8.256392], [4.120831, 10.31652, 10.319792], [6.187591, 8.252172, 10.318238], [6.187591, 10.314966, 8.255444], [8.249469, 0.002503, 0.005775], [8.254352, 2.061386, 2.064658], [10.328835, 0.002503, 2.050981], [10.328835, 2.047709, 0.005775], [8.256526, 0.002503, 4.12329], [8.25081, 2.06294, 6.192225], [10.311482, 0.002503, 6.192225], [10.315158, 2.061386, 4.125465], [8.256526, 0.002503, 8.26116], [8.254352, 2.061386, 10.319792], [10.328835, 0.002503, 10.333469], [10.315158, 2.061386, 8.258985], [8.256526, 4.120018, 0.005775], [8.25081, 6.188953, 2.066212], [10.315158, 4.122193, 2.064658], [10.311482, 6.188953, 0.005775], [8.251759, 4.124786, 4.128058], [8.250731, 6.188953, 6.192225], [10.313604, 4.125734, 6.192225], [10.313604, 6.188953, 4.129006], [8.251759, 4.124786, 8.256392], [8.25081, 6.188953, 10.318238], [10.315158, 4.122193, 10.319792], [10.313604, 6.188953, 8.255444], [8.256526, 8.257888, 0.005775], [8.254352, 10.31652, 2.064658], [10.315158, 8.255713, 2.064658], [10.328835, 10.330197, 0.005775], [8.251759, 8.25312, 4.128058], [8.25081, 10.314966, 6.192225], [10.313604, 8.252172, 6.192225], [10.315158, 10.31652, 4.125465], [8.251759, 8.25312, 8.256392], [8.254352, 10.31652, 10.319792], [10.315158, 8.255713, 10.319792], [10.315158, 10.31652, 8.258985]]}, "relaxed_by_dft_angstrom": {"symbols": ["Pd", "Au", "Au", "Au", "Au", "Au", "Au", "Au", "Au", "Au", "Au", "Au", "Au", "Au", "Au", "Au", "Au", "Au", "Au", "Au", "Au", "Au", "Au", "Au", "Au", "Au", "Au", "Au", "Au", "Au", "Au", "Au", "Au", "Au", "Au", "Au", "Au", "Au", "Au", "Au", "Au", "Au", "Au", "Au", "Au", "Au", "Au", "Au", "Au", "Au", "Au", "Au", "Au", "Au", "Au", "Au", "Au", "Au", "Au", "Au", "Au", "Au", "Au", "Au", "Au", "Au", "Au", "Au", "Au", "Au", "Au", "Au", "Au", "Au", "Au", "Au", "Au", "Au", "Au", "Au", "Au", "Au", "Au", "Au", "Au", "Au", "Au", "Au", "Au", "Au", "Au", "Au", "Au", "Au", "Au", "Au", "Au", "Au", "Au", "Au", "Au", "Au", "Au", "Au", "Au", "Au", "Au", "Au"], "cell": [[12.3729, 0.0, 0.0], [0.0, 12.3729, 0.0], [0.0, 0.0, 12.3729]], "positions": [[0.001141, 0.002503, 0.005775], [0.001141, 2.047709, 2.050981], [2.046347, 0.002503, 2.050981], [2.046347, 2.047709, 0.005775], [0.001141, 0.002503, 4.130347], [0.001141, 2.065063, 6.192225], [2.063701, 0.002503, 6.192225], [2.060024, 2.061386, 4.125465], [0.001141, 0.002503, 8.254103], [0.001141, 2.047709, 10.333469], [2.046347, 0.002503, 10.333469], [2.060024, 2.061386, 8.258985], [0.001141, 4.127075, 0.005775], [0.001141, 6.188953, 2.068335], [2.060024, 4.122193, 2.064658], [2.063701, 6.188953, 0.005775], [0.001141, 4.120018, 4.12329], [0.001141, 6.188953, 6.192225], [2.061578, 4.125734, 6.192225], [2.061578, 6.188953, 4.129006], [0.001141, 4.120018, 8.26116], [0.001141, 6.188953, 10.316116], [2.060024, 4.122193, 10.319792], [2.061578, 6.188953, 8.255444], [0.001141, 8.250831, 0.005775], [0.001141, 10.330197, 2.050981], [2.060024, 8.255713, 2.064658], [2.046347, 10.330197, 0.005775], [0.001141, 8.257888, 4.12329], [0.001141, 10.312844, 6.192225], [2.061578, 8.252172, 6.192225], [2.060024, 10.31652, 4.125465], [0.001141, 8.257888, 8.26116], [0.001141, 10.330197, 10.333469], [2.060024, 8.255713, 10.319792], [2.060024, 10.31652, 8.258985], [4.125713, 0.002503, 0.005775], [4.120831, 2.061386, 2.064658], [6.187591, 0.002503, 2.068335], [6.187591, 2.065063, 0.005775], [4.118656, 0.002503, 4.12329], [4.124372, 2.06294, 6.192225], [6.187591, 0.002503, 6.192225], [6.187591, 2.06294, 4.129006], [4.118656, 0.002503, 8.26116], [4.120831, 2.061386, 10.319792], [6.187591, 0.002503, 10.316116], [6.187591, 2.06294, 8.255444], [4.118656, 4.120018, 0.005775], [4.124372, 6.188953, 2.066212], [6.187591, 4.125734, 2.066212], [6.187591, 6.188953, 0.005775], [4.123424, 4.124786, 4.128058], [4.124451, 6.188953, 6.192225], [6.187591, 4.125813, 6.192225], [6.187591, 6.188953, 4.129085], [4.123424, 4.124786, 8.256392], [4.124372, 6.188953, 10.318238], [6.187591, 4.125734, 10.318238], [6.187591, 6.188953, 8.255365], [4.118656, 8.257888, 0.005775], [4.120831, 10.31652, 2.064658], [6.187591, 8.252172, 2.066212], [6.187591, 10.312844, 0.005775], [4.123424, 8.25312, 4.128058], [4.124372, 10.314966, 6.192225], [6.187591, 8.252093, 6.192225], [6.187591, 10.314966, 4.129006], [4.123424, 8.25312, 8.256392], [4.120831, 10.31652, 10.319792], [6.187591, 8.252172, 10.318238], [6.187591, 10.314966, 8.255444], [8.249469, 0.002503, 0.005775], [8.254351, 2.061386, 2.064658], [10.328835, 0.002503, 2.050981], [10.328835, 2.047709, 0.005775], [8.256526, 0.002503, 4.12329], [8.25081, 2.06294, 6.192225], [10.311482, 0.002503, 6.192225], [10.315158, 2.061386, 4.125465], [8.256526, 0.002503, 8.26116], [8.254351, 2.061386, 10.319792], [10.328835, 0.002503, 10.333469], [10.315158, 2.061386, 8.258985], [8.256526, 4.120018, 0.005775], [8.25081, 6.188953, 2.066212], [10.315158, 4.122193, 2.064658], [10.311482, 6.188953, 0.005775], [8.251758, 4.124786, 4.128058], [8.250731, 6.188953, 6.192225], [10.313604, 4.125734, 6.192225], [10.313604, 6.188953, 4.129006], [8.251758, 4.124786, 8.256392], [8.25081, 6.188953, 10.318238], [10.315158, 4.122193, 10.319792], [10.313604, 6.188953, 8.255444], [8.256526, 8.257888, 0.005775], [8.254351, 10.31652, 2.064658], [10.315158, 8.255713, 2.064658], [10.328835, 10.330197, 0.005775], [8.251758, 8.25312, 4.128058], [8.25081, 10.314966, 6.192225], [10.313604, 8.252172, 6.192225], [10.315158, 10.31652, 4.125465], [8.251758, 8.25312, 8.256392], [8.254351, 10.31652, 10.319792], [10.315158, 8.255713, 10.319792], [10.315158, 10.31652, 8.258985]]}}, {"cell": "clean Σ9(221) tilt boundary", "k_mesh": [4, 4, 2], "energy_eV": -1263693.6479817806, "stress_GPa": [[1.8215, -0.0, -0.0], [-0.0, 0.8446, -0.0224], [-0.0, -0.0224, 0.1522]], "total_site_moment_bohr_magnetons": 0.0, "start_made_by": "relaxation in the learned potential PET-OMat", "start_angstrom": {"symbols": ["Au", "Au", "Au", "Au", "Au", "Au", "Au", "Au", "Au", "Au", "Au", "Au", "Au", "Au", "Au", "Au", "Au", "Au", "Au", "Au", "Au", "Au", "Au", "Au", "Au", "Au", "Au", "Au", "Au", "Au", "Au", "Au", "Au", "Au", "Au", "Au", "Au", "Au", "Au", "Au", "Au", "Au", "Au", "Au", "Au", "Au", "Au", "Au", "Au", "Au", "Au", "Au", "Au", "Au", "Au", "Au", "Au", "Au", "Au", "Au", "Au", "Au", "Au", "Au", "Au", "Au", "Au", "Au", "Au", "Au", "Au", "Au", "Au", "Au", "Au", "Au", "Au", "Au", "Au", "Au", "Au", "Au", "Au", "Au", "Au", "Au", "Au", "Au", "Au", "Au", "Au", "Au", "Au", "Au", "Au", "Au"], "cell": [[8.748961, -0.0, -0.0], [-0.0, 8.748961, -0.0], [-0.0, 0.874896, 22.723757]], "positions": [[0.733412, 8.960013, 17.651786], [2.191572, 2.654693, 18.190773], [0.733412, 5.008933, 18.8799], [2.191572, 7.443583, 19.701152], [0.733412, 1.157521, 20.371398], [2.191572, 3.588873, 20.951993], [0.733412, 5.997183, 21.730097], [2.191572, 8.419217, 22.417087], [0.733412, 1.274692, 0.333305], [2.191572, 3.696726, 1.020296], [0.733412, 6.105035, 1.798399], [2.191572, 8.536388, 2.378995], [0.733412, 2.250326, 3.049241], [2.191572, 4.684976, 3.870492], [0.733412, 7.039216, 4.559619], [2.191572, 0.733896, 5.098607], [2.191572, 6.579051, 16.989356], [0.733412, 2.227644, 15.759791], [2.191572, 4.598527, 15.063931], [0.733412, 7.06246, 14.569688], [2.191572, 0.665099, 13.858661], [0.733412, 3.07793, 13.030464], [2.191572, 5.591557, 12.386317], [0.733412, 8.031318, 11.790418], [2.191572, 1.662591, 10.959975], [0.733412, 4.102352, 10.364076], [2.191572, 6.615979, 9.719929], [0.733412, 9.02881, 8.891731], [2.191572, 2.631449, 8.180705], [0.733412, 5.095382, 7.686462], [2.191572, 7.466265, 6.990602], [0.733412, 3.114858, 5.761037], [3.649732, 8.960013, 17.651786], [5.107893, 2.654693, 18.190773], [3.649732, 5.008933, 18.8799], [5.107893, 7.443583, 19.701152], [3.649732, 1.157521, 20.371398], [5.107893, 3.588873, 20.951993], [3.649732, 5.997183, 21.730097], [5.107893, 8.419217, 22.417087], [3.649732, 1.274692, 0.333305], [5.107893, 3.696726, 1.020296], [3.649732, 6.105035, 1.798399], [5.107893, 8.536388, 2.378995], [3.649732, 2.250326, 3.049241], [5.107893, 4.684976, 3.870492], [3.649732, 7.039216, 4.559619], [5.107893, 0.733896, 5.098607], [5.107893, 6.579051, 16.989356], [3.649732, 2.227644, 15.759791], [5.107893, 4.598527, 15.063931], [3.649732, 7.06246, 14.569688], [5.107893, 0.665099, 13.858661], [3.649732, 3.07793, 13.030464], [5.107893, 5.591557, 12.386317], [3.649732, 8.031318, 11.790418], [5.107893, 1.662591, 10.959975], [3.649732, 4.102352, 10.364076], [5.107893, 6.615979, 9.719929], [3.649732, 9.02881, 8.891731], [5.107893, 2.631449, 8.180705], [3.649732, 5.095382, 7.686462], [5.107893, 7.466265, 6.990602], [3.649732, 3.114858, 5.761037], [6.566053, 8.960013, 17.651786], [8.024213, 2.654693, 18.190773], [6.566053, 5.008933, 18.8799], [8.024213, 7.443583, 19.701152], [6.566053, 1.157521, 20.371398], [8.024213, 3.588873, 20.951993], [6.566053, 5.997183, 21.730097], [8.024213, 8.419217, 22.417087], [6.566053, 1.274692, 0.333305], [8.024213, 3.696726, 1.020296], [6.566053, 6.105035, 1.798399], [8.024213, 8.536388, 2.378995], [6.566053, 2.250326, 3.049241], [8.024213, 4.684976, 3.870492], [6.566053, 7.039216, 4.559619], [8.024213, 0.733896, 5.098607], [8.024213, 6.579051, 16.989356], [6.566053, 2.227644, 15.759791], [8.024213, 4.598527, 15.063931], [6.566053, 7.06246, 14.569688], [8.024213, 0.665099, 13.858661], [6.566053, 3.07793, 13.030464], [8.024213, 5.591557, 12.386317], [6.566053, 8.031318, 11.790418], [8.024213, 1.662591, 10.959975], [6.566053, 4.102352, 10.364076], [8.024213, 6.615979, 9.719929], [6.566053, 9.02881, 8.891731], [8.024213, 2.631449, 8.180705], [6.566053, 5.095382, 7.686462], [8.024213, 7.466265, 6.990602], [6.566053, 3.114858, 5.761037]]}, "relaxed_by_dft_angstrom": {"symbols": ["Au", "Au", "Au", "Au", "Au", "Au", "Au", "Au", "Au", "Au", "Au", "Au", "Au", "Au", "Au", "Au", "Au", "Au", "Au", "Au", "Au", "Au", "Au", "Au", "Au", "Au", "Au", "Au", "Au", "Au", "Au", "Au", "Au", "Au", "Au", "Au", "Au", "Au", "Au", "Au", "Au", "Au", "Au", "Au", "Au", "Au", "Au", "Au", "Au", "Au", "Au", "Au", "Au", "Au", "Au", "Au", "Au", "Au", "Au", "Au", "Au", "Au", "Au", "Au", "Au", "Au", "Au", "Au", "Au", "Au", "Au", "Au", "Au", "Au", "Au", "Au", "Au", "Au", "Au", "Au", "Au", "Au", "Au", "Au", "Au", "Au", "Au", "Au", "Au", "Au", "Au", "Au", "Au", "Au", "Au", "Au"], "cell": [[8.748961, 0.0, 0.0], [0.0, 8.748961, 0.0], [0.0, 0.874896, 22.723757]], "positions": [[0.733412, 8.955521, 17.629233], [2.191572, 2.656861, 18.177018], [0.733412, 5.007063, 18.882518], [2.191572, 7.455437, 19.694462], [0.733412, 1.166417, 20.348328], [2.191572, 3.591299, 20.96301], [0.733412, 6.002419, 21.722182], [2.191572, 8.431066, 22.413244], [0.733412, 1.262843, 0.337149], [2.191572, 3.69149, 1.02821], [0.733412, 6.10261, 1.787383], [2.191572, 8.527492, 2.402065], [0.733412, 2.238472, 3.055931], [2.191572, 4.686846, 3.867875], [0.733412, 7.037048, 4.573375], [2.191572, 0.738388, 5.12116], [2.191572, 6.568374, 16.993431], [0.733412, 2.22723, 15.748321], [2.191572, 4.59751, 15.075037], [0.733412, 7.068918, 14.577137], [2.191572, 0.666951, 13.856788], [0.733412, 3.088457, 13.025806], [2.191572, 5.590352, 12.39871], [0.733412, 8.030089, 11.785881], [2.191572, 1.66382, 10.964511], [0.733412, 4.103557, 10.351683], [2.191572, 6.605452, 9.724587], [0.733412, 9.026958, 8.893605], [2.191572, 2.624991, 8.173255], [0.733412, 5.096399, 7.675355], [2.191572, 7.466679, 7.002071], [0.733412, 3.125535, 5.756962], [3.649732, 8.955521, 17.629233], [5.107893, 2.656861, 18.177018], [3.649732, 5.007063, 18.882518], [5.107893, 7.455437, 19.694462], [3.649732, 1.166417, 20.348328], [5.107893, 3.591299, 20.96301], [3.649732, 6.002419, 21.722182], [5.107893, 8.431066, 22.413244], [3.649732, 1.262843, 0.337149], [5.107893, 3.69149, 1.02821], [3.649732, 6.10261, 1.787383], [5.107893, 8.527492, 2.402065], [3.649732, 2.238472, 3.055931], [5.107893, 4.686846, 3.867875], [3.649732, 7.037048, 4.573375], [5.107893, 0.738388, 5.12116], [5.107893, 6.568374, 16.993431], [3.649732, 2.22723, 15.748321], [5.107893, 4.59751, 15.075037], [3.649732, 7.068918, 14.577137], [5.107893, 0.666951, 13.856788], [3.649732, 3.088457, 13.025806], [5.107893, 5.590352, 12.39871], [3.649732, 8.030089, 11.785881], [5.107893, 1.66382, 10.964511], [3.649732, 4.103557, 10.351683], [5.107893, 6.605452, 9.724587], [3.649732, 9.026958, 8.893605], [5.107893, 2.624991, 8.173255], [3.649732, 5.096399, 7.675355], [5.107893, 7.466679, 7.002071], [3.649732, 3.125535, 5.756962], [6.566053, 8.955521, 17.629233], [8.024213, 2.656861, 18.177018], [6.566053, 5.007063, 18.882518], [8.024213, 7.455437, 19.694462], [6.566053, 1.166417, 20.348328], [8.024213, 3.591299, 20.96301], [6.566053, 6.002419, 21.722182], [8.024213, 8.431066, 22.413244], [6.566053, 1.262843, 0.337149], [8.024213, 3.69149, 1.02821], [6.566053, 6.10261, 1.787383], [8.024213, 8.527492, 2.402065], [6.566053, 2.238472, 3.055931], [8.024213, 4.686846, 3.867875], [6.566053, 7.037048, 4.573375], [8.024213, 0.738388, 5.12116], [8.024213, 6.568374, 16.993431], [6.566053, 2.22723, 15.748321], [8.024213, 4.59751, 15.075037], [6.566053, 7.068918, 14.577137], [8.024213, 0.666951, 13.856788], [6.566053, 3.088457, 13.025806], [8.024213, 5.590352, 12.39871], [6.566053, 8.030089, 11.785881], [8.024213, 1.66382, 10.964511], [6.566053, 4.103557, 10.351683], [8.024213, 6.605452, 9.724587], [6.566053, 9.026958, 8.893605], [8.024213, 2.624991, 8.173255], [6.566053, 5.096399, 7.675355], [8.024213, 7.466679, 7.002071], [6.566053, 3.125535, 5.756962]]}}, {"cell": "Σ9(221) tilt boundary with one Pd", "site": "in place of one Au, 0.0 Å from site 9, with like sites only 2.92 Å apart, 12 neighbours at 2.83–2.93 Å and the next at 4.07", "energy_from_the_grain_eV": 0.01, "k_mesh": [4, 4, 2], "energy_eV": -1257516.2733041935, "stress_GPa": [[1.9758, -0.0, -0.0], [-0.0, 1.1236, -0.0126], [-0.0, -0.0126, 0.4299]], "total_site_moment_bohr_magnetons": 0.0, "start_made_by": "relaxation in the learned potential PET-OMat", "start_angstrom": {"symbols": ["Au", "Au", "Au", "Au", "Au", "Au", "Au", "Au", "Au", "Au", "Au", "Au", "Au", "Au", "Au", "Au", "Au", "Au", "Au", "Au", "Au", "Au", "Au", "Au", "Au", "Au", "Au", "Au", "Au", "Au", "Au", "Au", "Au", "Au", "Au", "Au", "Au", "Au", "Au", "Au", "Au", "Au", "Au", "Au", "Au", "Au", "Au", "Au", "Au", "Au", "Au", "Au", "Au", "Au", "Au", "Au", "Au", "Au", "Au", "Au", "Au", "Au", "Au", "Au", "Au", "Au", "Au", "Pd", "Au", "Au", "Au", "Au", "Au", "Au", "Au", "Au", "Au", "Au", "Au", "Au", "Au", "Au", "Au", "Au", "Au", "Au", "Au", "Au", "Au", "Au", "Au", "Au", "Au", "Au", "Au", "Au"], "cell": [[8.748961, 0.0, 0.0], [0.0, 8.748961, 0.0], [0.0, 0.874896, 22.723757]], "positions": [[0.717712, 8.956656, 17.668465], [2.185536, 2.675717, 18.184219], [0.725796, 5.044469, 18.907122], [2.176913, 7.46567, 19.69796], [0.722017, 1.151073, 20.355934], [2.187839, 3.587352, 20.961034], [0.724701, 6.015872, 21.705968], [2.193834, 8.43198, 22.418943], [0.734723, 1.260747, 0.337995], [2.189987, 3.697419, 1.015621], [0.734532, 6.105307, 1.779433], [2.191669, 8.535225, 2.409119], [0.734914, 2.245854, 3.054401], [2.19337, 4.696087, 3.862292], [0.733911, 7.045909, 4.570539], [2.192267, 0.749228, 5.128446], [2.193671, 6.579509, 16.996009], [0.735086, 2.21535, 15.762552], [2.191092, 4.59425, 15.087661], [0.731626, 7.064011, 14.585201], [2.191345, 0.66463, 13.865028], [0.73375, 3.085971, 13.038115], [2.192771, 5.589669, 12.408353], [0.734087, 8.030191, 11.79119], [2.192106, 1.664245, 10.968522], [0.734237, 4.104062, 10.362207], [2.192881, 6.608309, 9.731383], [0.734062, 9.028491, 8.894207], [2.192116, 2.625465, 8.172844], [0.734332, 5.098659, 7.686421], [2.192866, 7.466253, 7.002036], [0.733548, 3.140498, 5.754873], [3.650676, 8.966123, 17.646989], [5.115817, 2.675717, 18.184219], [3.650676, 5.022682, 18.891869], [5.12444, 7.46567, 19.69796], [3.650676, 1.165138, 20.355038], [5.113514, 3.587352, 20.961034], [3.650676, 6.005074, 21.711785], [5.107519, 8.43198, 22.418943], [3.650676, 1.26524, 0.339536], [5.111366, 3.697419, 1.015621], [3.650676, 6.107416, 1.78235], [5.109684, 8.535225, 2.409119], [3.650676, 2.249355, 3.053352], [5.107983, 4.696087, 3.862292], [3.650676, 7.048252, 4.570823], [5.109086, 0.749228, 5.128446], [5.107682, 6.579509, 16.996009], [3.650676, 2.224885, 15.760103], [5.110261, 4.59425, 15.087661], [3.650676, 7.065728, 14.583331], [5.110008, 0.66463, 13.865028], [3.650676, 3.086235, 13.035969], [5.108582, 5.589669, 12.408353], [3.650676, 8.031687, 11.793057], [5.109247, 1.664245, 10.968522], [3.650676, 4.102835, 10.36096], [5.108472, 6.608309, 9.731383], [3.650676, 9.028907, 8.894802], [5.109237, 2.625465, 8.172844], [3.650676, 5.098271, 7.686646], [5.108487, 7.466253, 7.002036], [3.650676, 3.138419, 5.756313], [6.583641, 8.956656, 17.668465], [8.025157, 2.686706, 18.183553], [6.575557, 5.044469, 18.907122], [8.025157, 7.460943, 19.708956], [6.579336, 1.151073, 20.355934], [8.025157, 3.588368, 20.965745], [6.576652, 6.015872, 21.705968], [8.025157, 8.426547, 22.409851], [6.56663, 1.260747, 0.337995], [8.025157, 3.693345, 1.018163], [6.566821, 6.105307, 1.779433], [8.025157, 8.531341, 2.405275], [6.566439, 2.245854, 3.054401], [8.025157, 4.694372, 3.858468], [6.567442, 7.045909, 4.570539], [8.025157, 0.748266, 5.126491], [8.025157, 6.582306, 17.013793], [6.566267, 2.21535, 15.762552], [8.025157, 4.595288, 15.096571], [6.569727, 7.064011, 14.585201], [8.025157, 0.665088, 13.863082], [6.567602, 3.085971, 13.038115], [8.025157, 5.588109, 12.411054], [6.567266, 8.030191, 11.79119], [8.025157, 1.664905, 10.96821], [6.567116, 4.104062, 10.362207], [8.025157, 6.608023, 9.731812], [6.567291, 9.028491, 8.894207], [8.025157, 2.626835, 8.173646], [6.567021, 5.098659, 7.686421], [8.025157, 7.466745, 7.001837], [6.567805, 3.140498, 5.754873]]}, "relaxed_by_dft_angstrom": {"symbols": ["Au", "Au", "Au", "Au", "Au", "Au", "Au", "Au", "Au", "Au", "Au", "Au", "Au", "Au", "Au", "Au", "Au", "Au", "Au", "Au", "Au", "Au", "Au", "Au", "Au", "Au", "Au", "Au", "Au", "Au", "Au", "Au", "Au", "Au", "Au", "Au", "Au", "Au", "Au", "Au", "Au", "Au", "Au", "Au", "Au", "Au", "Au", "Au", "Au", "Au", "Au", "Au", "Au", "Au", "Au", "Au", "Au", "Au", "Au", "Au", "Au", "Au", "Au", "Au", "Au", "Au", "Au", "Pd", "Au", "Au", "Au", "Au", "Au", "Au", "Au", "Au", "Au", "Au", "Au", "Au", "Au", "Au", "Au", "Au", "Au", "Au", "Au", "Au", "Au", "Au", "Au", "Au", "Au", "Au", "Au", "Au"], "cell": [[8.748961, 0.0, 0.0], [0.0, 8.748961, 0.0], [0.0, 0.874896, 22.723757]], "positions": [[0.717712, 8.956656, 17.668465], [2.185536, 2.675717, 18.184219], [0.725796, 5.044469, 18.907122], [2.176913, 7.46567, 19.69796], [0.722017, 1.151073, 20.355934], [2.187839, 3.587352, 20.961034], [0.724701, 6.015872, 21.705968], [2.193834, 8.43198, 22.418943], [0.734723, 1.260747, 0.337995], [2.189987, 3.697419, 1.015621], [0.734532, 6.105307, 1.779433], [2.191669, 8.535225, 2.409119], [0.734914, 2.245854, 3.054401], [2.19337, 4.696087, 3.862292], [0.733911, 7.045909, 4.570539], [2.192267, 0.749228, 5.128446], [2.193671, 6.579509, 16.996009], [0.735086, 2.21535, 15.762552], [2.191092, 4.59425, 15.087661], [0.731626, 7.064011, 14.585201], [2.191345, 0.66463, 13.865028], [0.73375, 3.085971, 13.038115], [2.192771, 5.589669, 12.408353], [0.734087, 8.030191, 11.79119], [2.192106, 1.664245, 10.968522], [0.734237, 4.104062, 10.362207], [2.192881, 6.608309, 9.731383], [0.734062, 9.028491, 8.894207], [2.192116, 2.625465, 8.172844], [0.734332, 5.098659, 7.686421], [2.192866, 7.466253, 7.002036], [0.733548, 3.140498, 5.754873], [3.650676, 8.966123, 17.646989], [5.115817, 2.675717, 18.184219], [3.650676, 5.022682, 18.891869], [5.12444, 7.46567, 19.69796], [3.650676, 1.165138, 20.355038], [5.113514, 3.587352, 20.961034], [3.650676, 6.005074, 21.711785], [5.107519, 8.43198, 22.418943], [3.650676, 1.26524, 0.339536], [5.111366, 3.697419, 1.015621], [3.650676, 6.107416, 1.78235], [5.109684, 8.535225, 2.409119], [3.650676, 2.249355, 3.053352], [5.107983, 4.696087, 3.862292], [3.650676, 7.048252, 4.570823], [5.109086, 0.749228, 5.128446], [5.107682, 6.579509, 16.996009], [3.650676, 2.224885, 15.760103], [5.110261, 4.59425, 15.087661], [3.650676, 7.065728, 14.583331], [5.110008, 0.66463, 13.865028], [3.650676, 3.086235, 13.035969], [5.108582, 5.589669, 12.408353], [3.650676, 8.031687, 11.793057], [5.109247, 1.664245, 10.968522], [3.650676, 4.102835, 10.36096], [5.108472, 6.608309, 9.731383], [3.650676, 9.028907, 8.894802], [5.109237, 2.625465, 8.172844], [3.650676, 5.098271, 7.686646], [5.108487, 7.466253, 7.002036], [3.650676, 3.138419, 5.756313], [6.583641, 8.956656, 17.668465], [8.025157, 2.686706, 18.183553], [6.575557, 5.044469, 18.907122], [8.025157, 7.460943, 19.708956], [6.579336, 1.151073, 20.355934], [8.025157, 3.588368, 20.965745], [6.576652, 6.015872, 21.705968], [8.025157, 8.426547, 22.409851], [6.56663, 1.260747, 0.337995], [8.025157, 3.693345, 1.018163], [6.566821, 6.105307, 1.779433], [8.025157, 8.531341, 2.405275], [6.566439, 2.245854, 3.054401], [8.025157, 4.694372, 3.858468], [6.567442, 7.045909, 4.570539], [8.025157, 0.748266, 5.126491], [8.025157, 6.582306, 17.013793], [6.566267, 2.21535, 15.762552], [8.025157, 4.595288, 15.096571], [6.569727, 7.064011, 14.585201], [8.025157, 0.665088, 13.863082], [6.567602, 3.085971, 13.038115], [8.025157, 5.588109, 12.411054], [6.567266, 8.030191, 11.79119], [8.025157, 1.664905, 10.96821], [6.567116, 4.104062, 10.362207], [8.025157, 6.608023, 9.731812], [6.567291, 9.028491, 8.894207], [8.025157, 2.626835, 8.173646], [6.567021, 5.098659, 7.686421], [8.025157, 7.466745, 7.001837], [6.567805, 3.140498, 5.754873]]}}, {"cell": "Σ9(221) tilt boundary with one Pd", "site": "in place of one Au, 0.1 Å from site 6, with like sites only 2.92 Å apart, 11 neighbours at 2.85–2.91 Å and the next at 4.11", "energy_from_the_grain_eV": 0.125, "k_mesh": [4, 4, 2], "energy_eV": -1257516.1590643309, "stress_GPa": [[1.9827, -0.0, -0.0], [-0.0, 1.118, 0.0059], [-0.0, 0.0059, 0.4299]], "total_site_moment_bohr_magnetons": 0.0, "start_made_by": "relaxation in the learned potential PET-OMat", "start_angstrom": {"symbols": ["Au", "Au", "Au", "Au", "Au", "Au", "Au", "Au", "Au", "Au", "Au", "Au", "Au", "Au", "Au", "Au", "Au", "Au", "Au", "Au", "Au", "Au", "Au", "Au", "Au", "Au", "Au", "Au", "Au", "Au", "Au", "Au", "Au", "Au", "Au", "Au", "Au", "Au", "Au", "Au", "Au", "Au", "Au", "Au", "Au", "Au", "Au", "Au", "Au", "Au", "Au", "Au", "Au", "Au", "Au", "Au", "Au", "Au", "Au", "Au", "Au", "Au", "Au", "Au", "Au", "Au", "Pd", "Au", "Au", "Au", "Au", "Au", "Au", "Au", "Au", "Au", "Au", "Au", "Au", "Au", "Au", "Au", "Au", "Au", "Au", "Au", "Au", "Au", "Au", "Au", "Au", "Au", "Au", "Au", "Au", "Au"], "cell": [[8.748961, 0.0, 0.0], [0.0, 8.748961, 0.0], [0.0, 0.874896, 22.723757]], "positions": [[0.725547, 8.955821, 17.634649], [2.192516, 2.666341, 18.178809], [0.718766, 5.014206, 18.897979], [2.192516, 7.459068, 19.69906], [0.729788, 1.172661, 20.339091], [2.192516, 3.595032, 20.960843], [0.735701, 6.008165, 21.726584], [2.192516, 8.441929, 22.410194], [0.731588, 1.270625, 0.330117], [2.192516, 3.695045, 1.029864], [0.733598, 6.110792, 1.783422], [2.192516, 8.54023, 2.399149], [0.734442, 2.244688, 3.057905], [2.192516, 4.696235, 3.86519], [0.734542, 7.047652, 4.568801], [2.192516, 0.746658, 5.12768], [2.192516, 6.566589, 17.010572], [0.73493, 2.224289, 15.758054], [2.192516, 4.597601, 15.0865], [0.731604, 7.069712, 14.603649], [2.192516, 0.663914, 13.864976], [0.734322, 3.086704, 13.033982], [2.192516, 5.594646, 12.41387], [0.734578, 8.030072, 11.796147], [2.192516, 1.663154, 10.96898], [0.734202, 4.106043, 10.364247], [2.192516, 6.609823, 9.733569], [0.734409, 9.027817, 8.892809], [2.192516, 2.626357, 8.177046], [0.734378, 5.098375, 7.688928], [2.192516, 7.464234, 7.001218], [0.734626, 3.138279, 5.75874], [3.659485, 8.955821, 17.634649], [5.128097, 2.700327, 18.172007], [3.666266, 5.014206, 18.897979], [5.113035, 7.455814, 19.694906], [3.655245, 1.172661, 20.339091], [5.114197, 3.598824, 20.95627], [3.649331, 6.008165, 21.726584], [5.108412, 8.439256, 22.409363], [3.653444, 1.270625, 0.330117], [5.109156, 3.694267, 1.027147], [3.651434, 6.110792, 1.783422], [5.108971, 8.534127, 2.404591], [3.65059, 2.244688, 3.057905], [5.109582, 4.696484, 3.865566], [3.650491, 7.047652, 4.568801], [5.108755, 0.747684, 5.127923], [5.128839, 6.536225, 17.020059], [3.650103, 2.224289, 15.758054], [5.109099, 4.591345, 15.085052], [3.653428, 7.069712, 14.603649], [5.107394, 0.662716, 13.864745], [3.65071, 3.086704, 13.033982], [5.10819, 5.594168, 12.413987], [3.650454, 8.030072, 11.796147], [5.108482, 1.662312, 10.966592], [3.65083, 4.106043, 10.364247], [5.108579, 6.609523, 9.733569], [3.650624, 9.027817, 8.892809], [5.108835, 2.626282, 8.176153], [3.650654, 5.098375, 7.688928], [5.109878, 7.463765, 7.000123], [3.650407, 3.138279, 5.75874], [6.566997, 8.962396, 17.635568], [8.005897, 2.700327, 18.172007], [6.566997, 5.044908, 18.970176], [8.020958, 7.455814, 19.694906], [6.566997, 1.175002, 20.34199], [8.019797, 3.598824, 20.95627], [6.566997, 6.0003, 21.708133], [8.025582, 8.439256, 22.409363], [6.566997, 1.265339, 0.334611], [8.024837, 3.694267, 1.027147], [6.566997, 6.104169, 1.7678], [8.025023, 8.534127, 2.404591], [6.566997, 2.244136, 3.056855], [8.024412, 4.696484, 3.865566], [6.566997, 7.047946, 4.562191], [8.025239, 0.747684, 5.127923], [8.005154, 6.536225, 17.020059], [6.566997, 2.220086, 15.74974], [8.024895, 4.591345, 15.085052], [6.566997, 7.068616, 14.598379], [8.0266, 0.662716, 13.864745], [6.566997, 3.084644, 13.030507], [8.025804, 5.594168, 12.413987], [6.566997, 8.030654, 11.79511], [8.025512, 1.662312, 10.966592], [6.566997, 4.106676, 10.364258], [8.025415, 6.609523, 9.733569], [6.566997, 9.026984, 8.892386], [8.025159, 2.626282, 8.176153], [6.566997, 5.097553, 7.688457], [8.024116, 7.463765, 7.000123], [6.566997, 3.137385, 5.757638]]}, "relaxed_by_dft_angstrom": {"symbols": ["Au", "Au", "Au", "Au", "Au", "Au", "Au", "Au", "Au", "Au", "Au", "Au", "Au", "Au", "Au", "Au", "Au", "Au", "Au", "Au", "Au", "Au", "Au", "Au", "Au", "Au", "Au", "Au", "Au", "Au", "Au", "Au", "Au", "Au", "Au", "Au", "Au", "Au", "Au", "Au", "Au", "Au", "Au", "Au", "Au", "Au", "Au", "Au", "Au", "Au", "Au", "Au", "Au", "Au", "Au", "Au", "Au", "Au", "Au", "Au", "Au", "Au", "Au", "Au", "Au", "Au", "Pd", "Au", "Au", "Au", "Au", "Au", "Au", "Au", "Au", "Au", "Au", "Au", "Au", "Au", "Au", "Au", "Au", "Au", "Au", "Au", "Au", "Au", "Au", "Au", "Au", "Au", "Au", "Au", "Au", "Au"], "cell": [[8.748961, 0.0, 0.0], [0.0, 8.748961, 0.0], [0.0, 0.874896, 22.723757]], "positions": [[0.725547, 8.955821, 17.634649], [2.192516, 2.666341, 18.178809], [0.718766, 5.014206, 18.897979], [2.192516, 7.459068, 19.69906], [0.729788, 1.172661, 20.339091], [2.192516, 3.595032, 20.960843], [0.735701, 6.008165, 21.726584], [2.192516, 8.441929, 22.410194], [0.731588, 1.270625, 0.330117], [2.192516, 3.695045, 1.029864], [0.733598, 6.110792, 1.783422], [2.192516, 8.54023, 2.399149], [0.734442, 2.244688, 3.057905], [2.192516, 4.696235, 3.86519], [0.734542, 7.047652, 4.568801], [2.192516, 0.746658, 5.12768], [2.192516, 6.566589, 17.010572], [0.73493, 2.224289, 15.758054], [2.192516, 4.597601, 15.0865], [0.731604, 7.069712, 14.603649], [2.192516, 0.663914, 13.864976], [0.734322, 3.086704, 13.033982], [2.192516, 5.594646, 12.41387], [0.734578, 8.030072, 11.796147], [2.192516, 1.663154, 10.96898], [0.734202, 4.106043, 10.364247], [2.192516, 6.609823, 9.733569], [0.734409, 9.027817, 8.892809], [2.192516, 2.626357, 8.177046], [0.734378, 5.098375, 7.688928], [2.192516, 7.464234, 7.001218], [0.734626, 3.138279, 5.75874], [3.659485, 8.955821, 17.634649], [5.128097, 2.700327, 18.172007], [3.666266, 5.014206, 18.897979], [5.113035, 7.455814, 19.694906], [3.655245, 1.172661, 20.339091], [5.114197, 3.598824, 20.95627], [3.649331, 6.008165, 21.726584], [5.108412, 8.439256, 22.409363], [3.653444, 1.270625, 0.330117], [5.109156, 3.694267, 1.027147], [3.651434, 6.110792, 1.783422], [5.108971, 8.534127, 2.404591], [3.65059, 2.244688, 3.057905], [5.109582, 4.696484, 3.865566], [3.650491, 7.047652, 4.568801], [5.108755, 0.747684, 5.127923], [5.128839, 6.536225, 17.020059], [3.650103, 2.224289, 15.758054], [5.109099, 4.591345, 15.085052], [3.653428, 7.069712, 14.603649], [5.107394, 0.662716, 13.864745], [3.65071, 3.086704, 13.033982], [5.10819, 5.594168, 12.413987], [3.650454, 8.030072, 11.796147], [5.108482, 1.662312, 10.966592], [3.65083, 4.106043, 10.364247], [5.108579, 6.609523, 9.733569], [3.650624, 9.027817, 8.892809], [5.108835, 2.626282, 8.176153], [3.650654, 5.098375, 7.688928], [5.109878, 7.463765, 7.000123], [3.650407, 3.138279, 5.75874], [6.566997, 8.962396, 17.635568], [8.005897, 2.700327, 18.172007], [6.566997, 5.044908, 18.970176], [8.020958, 7.455814, 19.694906], [6.566997, 1.175002, 20.34199], [8.019797, 3.598824, 20.95627], [6.566997, 6.0003, 21.708133], [8.025582, 8.439256, 22.409363], [6.566997, 1.265339, 0.334611], [8.024837, 3.694267, 1.027147], [6.566997, 6.104169, 1.7678], [8.025023, 8.534127, 2.404591], [6.566997, 2.244136, 3.056855], [8.024412, 4.696484, 3.865566], [6.566997, 7.047946, 4.562191], [8.025239, 0.747684, 5.127923], [8.005154, 6.536225, 17.020059], [6.566997, 2.220086, 15.74974], [8.024895, 4.591345, 15.085052], [6.566997, 7.068616, 14.598379], [8.0266, 0.662716, 13.864745], [6.566997, 3.084644, 13.030507], [8.025804, 5.594168, 12.413987], [6.566997, 8.030654, 11.79511], [8.025512, 1.662312, 10.966592], [6.566997, 4.106676, 10.364258], [8.025415, 6.609523, 9.733569], [6.566997, 9.026984, 8.892386], [8.025159, 2.626282, 8.176153], [6.566997, 5.097553, 7.688457], [8.024116, 7.463765, 7.000123], [6.566997, 3.137385, 5.757638]]}}, {"cell": "Σ9(221) tilt boundary with one Pd", "site": "in place of one Au, 0.1 Å from site 2, with like sites only 2.92 Å apart, 11 neighbours at 2.85–2.91 Å and the next at 3.74", "energy_from_the_grain_eV": 0.145, "k_mesh": [4, 4, 2], "energy_eV": -1257516.1384968422, "stress_GPa": [[1.9824, -0.0, -0.0], [-0.0, 1.0528, 0.0065], [-0.0, 0.0065, 0.4462]], "total_site_moment_bohr_magnetons": 0.0, "start_made_by": "relaxation in the learned potential PET-OMat", "start_angstrom": {"symbols": ["Au", "Au", "Au", "Au", "Au", "Au", "Au", "Au", "Au", "Au", "Au", "Au", "Au", "Au", "Au", "Au", "Au", "Au", "Au", "Au", "Au", "Au", "Au", "Au", "Au", "Au", "Au", "Au", "Au", "Au", "Au", "Au", "Au", "Au", "Au", "Au", "Au", "Au", "Au", "Au", "Au", "Au", "Au", "Au", "Au", "Au", "Au", "Au", "Au", "Au", "Au", "Au", "Au", "Au", "Au", "Au", "Au", "Au", "Au", "Au", "Au", "Au", "Au", "Au", "Au", "Pd", "Au", "Au", "Au", "Au", "Au", "Au", "Au", "Au", "Au", "Au", "Au", "Au", "Au", "Au", "Au", "Au", "Au", "Au", "Au", "Au", "Au", "Au", "Au", "Au", "Au", "Au", "Au", "Au", "Au", "Au"], "cell": [[8.748961, 0.0, 0.0], [0.0, 8.748961, 0.0], [0.0, 0.874896, 22.723757]], "positions": [[0.724104, 8.95123, 17.639791], [2.176869, 2.643411, 18.188204], [0.719234, 4.971496, 18.855803], [2.189014, 7.444859, 19.693561], [0.727268, 1.178555, 20.335607], [2.191913, 3.599882, 20.962603], [0.735577, 6.004218, 21.717877], [2.187375, 8.444782, 22.401016], [0.734848, 1.267955, 0.333037], [2.190841, 3.701333, 1.028825], [0.73466, 6.114301, 1.783699], [2.193905, 8.539037, 2.401224], [0.734322, 2.247338, 3.057176], [2.193307, 4.700112, 3.864573], [0.734301, 7.049965, 4.573257], [2.19315, 0.750657, 5.125721], [2.191009, 6.567845, 16.998917], [0.714325, 2.239678, 15.790666], [2.192049, 4.59343, 15.084639], [0.735573, 7.068599, 14.580665], [2.189321, 0.675832, 13.878373], [0.735262, 3.085159, 13.043226], [2.192323, 5.593009, 12.408191], [0.734139, 8.037958, 11.799131], [2.192299, 1.668424, 10.972524], [0.734366, 4.107573, 10.36277], [2.192113, 6.613535, 9.734749], [0.733926, 9.033501, 8.900562], [2.192384, 2.630989, 8.176609], [0.734202, 5.104074, 7.686259], [2.19215, 7.473337, 7.005667], [0.733905, 3.140685, 5.758862], [3.650677, 8.952078, 17.637749], [5.124485, 2.643411, 18.188204], [3.650677, 4.994531, 18.876043], [5.11234, 7.444859, 19.693561], [3.650677, 1.170413, 20.346721], [5.10944, 3.599882, 20.962603], [3.650677, 6.00884, 21.722294], [5.113978, 8.444782, 22.401016], [3.650677, 1.274453, 0.334477], [5.110512, 3.701333, 1.028825], [3.650677, 6.119398, 1.777551], [5.107449, 8.539037, 2.401224], [3.650677, 2.250626, 3.057195], [5.108046, 4.700112, 3.864573], [3.650677, 7.049174, 4.574122], [5.108203, 0.750657, 5.125721], [5.110344, 6.567845, 16.998917], [3.650677, 2.230405, 15.765917], [5.109305, 4.59343, 15.084639], [3.650677, 7.071505, 14.583797], [5.112032, 0.675832, 13.878373], [3.650677, 3.087572, 13.036712], [5.109031, 5.593009, 12.408191], [3.650677, 8.038165, 11.799078], [5.109054, 1.668424, 10.972524], [3.650677, 4.107707, 10.362526], [5.10924, 6.613535, 9.734749], [3.650677, 9.033375, 8.899372], [5.108969, 2.630989, 8.176609], [3.650677, 5.104419, 7.688166], [5.109204, 7.473337, 7.005667], [3.650677, 3.141839, 5.759497], [6.577249, 8.95123, 17.639791], [8.025157, 2.593359, 18.242612], [6.58212, 4.971496, 18.855803], [8.025157, 7.435802, 19.696056], [6.574085, 1.178555, 20.335607], [8.025157, 3.598057, 20.959292], [6.565776, 6.004218, 21.717877], [8.025157, 8.436648, 22.404468], [6.566505, 1.267955, 0.333037], [8.025157, 3.696264, 1.024111], [6.566693, 6.114301, 1.783699], [8.025157, 8.537529, 2.399778], [6.567032, 2.247338, 3.057176], [8.025157, 4.697665, 3.863157], [6.567052, 7.049965, 4.573257], [8.025157, 0.749587, 5.124289], [8.025157, 6.568971, 16.994941], [6.587028, 2.239678, 15.790666], [8.025157, 4.596584, 15.087292], [6.56578, 7.068599, 14.580665], [8.025157, 0.673327, 13.87779], [6.566092, 3.085159, 13.043226], [8.025157, 5.589644, 12.410462], [6.567215, 8.037958, 11.799131], [8.025157, 1.670162, 10.974382], [6.566987, 4.107573, 10.36277], [8.025157, 6.613033, 9.736435], [6.567427, 9.033501, 8.900562], [8.025157, 2.631621, 8.177692], [6.567151, 5.104074, 7.686259], [8.025157, 7.47341, 7.006089], [6.567449, 3.140685, 5.758862]]}, "relaxed_by_dft_angstrom": {"symbols": ["Au", "Au", "Au", "Au", "Au", "Au", "Au", "Au", "Au", "Au", "Au", "Au", "Au", "Au", "Au", "Au", "Au", "Au", "Au", "Au", "Au", "Au", "Au", "Au", "Au", "Au", "Au", "Au", "Au", "Au", "Au", "Au", "Au", "Au", "Au", "Au", "Au", "Au", "Au", "Au", "Au", "Au", "Au", "Au", "Au", "Au", "Au", "Au", "Au", "Au", "Au", "Au", "Au", "Au", "Au", "Au", "Au", "Au", "Au", "Au", "Au", "Au", "Au", "Au", "Au", "Pd", "Au", "Au", "Au", "Au", "Au", "Au", "Au", "Au", "Au", "Au", "Au", "Au", "Au", "Au", "Au", "Au", "Au", "Au", "Au", "Au", "Au", "Au", "Au", "Au", "Au", "Au", "Au", "Au", "Au", "Au"], "cell": [[8.748961, 0.0, 0.0], [0.0, 8.748961, 0.0], [0.0, 0.874896, 22.723757]], "positions": [[0.724104, 8.95123, 17.639791], [2.176869, 2.643411, 18.188204], [0.719234, 4.971496, 18.855803], [2.189014, 7.444859, 19.693561], [0.727268, 1.178555, 20.335607], [2.191913, 3.599882, 20.962603], [0.735577, 6.004218, 21.717877], [2.187375, 8.444782, 22.401016], [0.734848, 1.267955, 0.333037], [2.190841, 3.701333, 1.028825], [0.73466, 6.114301, 1.783699], [2.193905, 8.539037, 2.401224], [0.734322, 2.247338, 3.057176], [2.193307, 4.700112, 3.864573], [0.734301, 7.049965, 4.573257], [2.19315, 0.750657, 5.125721], [2.191009, 6.567845, 16.998917], [0.714325, 2.239678, 15.790666], [2.192049, 4.59343, 15.084639], [0.735573, 7.068599, 14.580665], [2.189321, 0.675832, 13.878373], [0.735262, 3.085159, 13.043226], [2.192323, 5.593009, 12.408191], [0.734139, 8.037958, 11.799131], [2.192299, 1.668424, 10.972524], [0.734366, 4.107573, 10.36277], [2.192113, 6.613535, 9.734749], [0.733926, 9.033501, 8.900562], [2.192384, 2.630989, 8.176609], [0.734202, 5.104074, 7.686259], [2.19215, 7.473337, 7.005667], [0.733905, 3.140685, 5.758862], [3.650677, 8.952078, 17.637749], [5.124485, 2.643411, 18.188204], [3.650677, 4.994531, 18.876043], [5.11234, 7.444859, 19.693561], [3.650677, 1.170413, 20.346721], [5.10944, 3.599882, 20.962603], [3.650677, 6.00884, 21.722294], [5.113978, 8.444782, 22.401016], [3.650677, 1.274453, 0.334477], [5.110512, 3.701333, 1.028825], [3.650677, 6.119398, 1.777551], [5.107449, 8.539037, 2.401224], [3.650677, 2.250626, 3.057195], [5.108046, 4.700112, 3.864573], [3.650677, 7.049174, 4.574122], [5.108203, 0.750657, 5.125721], [5.110344, 6.567845, 16.998917], [3.650677, 2.230405, 15.765917], [5.109305, 4.59343, 15.084639], [3.650677, 7.071505, 14.583797], [5.112032, 0.675832, 13.878373], [3.650677, 3.087572, 13.036712], [5.109031, 5.593009, 12.408191], [3.650677, 8.038165, 11.799078], [5.109054, 1.668424, 10.972524], [3.650677, 4.107707, 10.362526], [5.10924, 6.613535, 9.734749], [3.650677, 9.033375, 8.899372], [5.108969, 2.630989, 8.176609], [3.650677, 5.104419, 7.688166], [5.109204, 7.473337, 7.005667], [3.650677, 3.141839, 5.759497], [6.577249, 8.95123, 17.639791], [8.025157, 2.593359, 18.242612], [6.58212, 4.971496, 18.855803], [8.025157, 7.435802, 19.696056], [6.574085, 1.178555, 20.335607], [8.025157, 3.598057, 20.959292], [6.565776, 6.004218, 21.717877], [8.025157, 8.436648, 22.404468], [6.566505, 1.267955, 0.333037], [8.025157, 3.696264, 1.024111], [6.566693, 6.114301, 1.783699], [8.025157, 8.537529, 2.399778], [6.567032, 2.247338, 3.057176], [8.025157, 4.697665, 3.863157], [6.567052, 7.049965, 4.573257], [8.025157, 0.749587, 5.124289], [8.025157, 6.568971, 16.994941], [6.587028, 2.239678, 15.790666], [8.025157, 4.596584, 15.087292], [6.56578, 7.068599, 14.580665], [8.025157, 0.673327, 13.87779], [6.566092, 3.085159, 13.043226], [8.025157, 5.589644, 12.410462], [6.567215, 8.037958, 11.799131], [8.025157, 1.670162, 10.974382], [6.566987, 4.107573, 10.36277], [8.025157, 6.613033, 9.736435], [6.567427, 9.033501, 8.900562], [8.025157, 2.631621, 8.177692], [6.567151, 5.104074, 7.686259], [8.025157, 7.47341, 7.006089], [6.567449, 3.140685, 5.758862]]}}, {"cell": "clean Σ11(113) tilt boundary", "k_mesh": [4, 4, 2], "energy_eV": -1263695.1050534805, "stress_GPa": [[1.6013, 0.0228, -0.0602], [0.0228, 1.009, -0.0839], [-0.0602, -0.0839, 0.1366]], "total_site_moment_bohr_magnetons": 0.0, "start_made_by": "relaxation in the learned potential PET-OMat", "start_angstrom": {"symbols": ["Au", "Au", "Au", "Au", "Au", "Au", "Au", "Au", "Au", "Au", "Au", "Au", "Au", "Au", "Au", "Au", "Au", "Au", "Au", "Au", "Au", "Au", "Au", "Au", "Au", "Au", "Au", "Au", "Au", "Au", "Au", "Au", "Au", "Au", "Au", "Au", "Au", "Au", "Au", "Au", "Au", "Au", "Au", "Au", "Au", "Au", "Au", "Au", "Au", "Au", "Au", "Au", "Au", "Au", "Au", "Au", "Au", "Au", "Au", "Au", "Au", "Au", "Au", "Au", "Au", "Au", "Au", "Au", "Au", "Au", "Au", "Au", "Au", "Au", "Au", "Au", "Au", "Au", "Au", "Au", "Au", "Au", "Au", "Au", "Au", "Au", "Au", "Au", "Au", "Au", "Au", "Au", "Au", "Au", "Au", "Au"], "cell": [[8.748961, 0.0, -0.0], [0.0, 9.672341, 0.0], [-1.45816, 0.322411, 20.203903]], "positions": [[1.474496, 0.889188, 15.903014], [1.472455, 3.501271, 17.052538], [0.012107, 1.27836, 18.371809], [0.009896, 3.880504, 19.562474], [2.925532, 1.340649, 0.649553], [2.923322, 3.942793, 1.840217], [1.462973, 1.719882, 3.159488], [1.460933, 4.331966, 4.309012], [0.013176, 3.117841, 14.535569], [1.46879, 0.89803, 13.159774], [1.469209, 3.515287, 12.022887], [0.009664, 1.307419, 10.686783], [2.925765, 3.913735, 9.525243], [1.46622, 1.705866, 8.18914], [1.466639, 4.323123, 7.052253], [2.922253, 2.103312, 5.676458], [2.932656, 5.725358, 15.903014], [2.930615, 8.337442, 17.052538], [1.470267, 6.114531, 18.371809], [1.468057, 8.716675, 19.562474], [4.383692, 6.17682, 0.649553], [4.381482, 8.778964, 1.840217], [2.921134, 6.556053, 3.159488], [2.919093, 9.168136, 4.309012], [1.471336, 7.954012, 14.535569], [2.92695, 5.734201, 13.159774], [2.927369, 8.351458, 12.022887], [1.467824, 6.143589, 10.686783], [4.383925, 8.749905, 9.525243], [2.92438, 6.542037, 8.18914], [2.924799, 9.159294, 7.052253], [4.380413, 6.939483, 5.676458], [4.390816, 0.889188, 15.903014], [4.388776, 3.501271, 17.052538], [2.928428, 1.27836, 18.371809], [2.926217, 3.880504, 19.562474], [5.841853, 1.340649, 0.649553], [5.839642, 3.942793, 1.840217], [4.379294, 1.719882, 3.159488], [4.377253, 4.331966, 4.309012], [2.929496, 3.117841, 14.535569], [4.38511, 0.89803, 13.159774], [4.385529, 3.515287, 12.022887], [2.925984, 1.307419, 10.686783], [5.842086, 3.913735, 9.525243], [4.382541, 1.705866, 8.18914], [4.382959, 4.323123, 7.052253], [5.838574, 2.103312, 5.676458], [5.848977, 5.725358, 15.903014], [5.846936, 8.337442, 17.052538], [4.386588, 6.114531, 18.371809], [4.384377, 8.716675, 19.562474], [7.300013, 6.17682, 0.649553], [7.297802, 8.778964, 1.840217], [5.837454, 6.556053, 3.159488], [5.835413, 9.168136, 4.309012], [4.387656, 7.954012, 14.535569], [5.84327, 5.734201, 13.159774], [5.843689, 8.351458, 12.022887], [4.384144, 6.143589, 10.686783], [7.300246, 8.749905, 9.525243], [5.840701, 6.542037, 8.18914], [5.84112, 9.159294, 7.052253], [7.296734, 6.939483, 5.676458], [7.307137, 0.889188, 15.903014], [7.305096, 3.501271, 17.052538], [5.844748, 1.27836, 18.371809], [5.842537, 3.880504, 19.562474], [0.009212, 1.340649, 0.649553], [0.007001, 3.942793, 1.840217], [7.295614, 1.719882, 3.159488], [7.293574, 4.331966, 4.309012], [5.845817, 3.117841, 14.535569], [7.301431, 0.89803, 13.159774], [7.30185, 3.515287, 12.022887], [5.842305, 1.307419, 10.686783], [0.009445, 3.913735, 9.525243], [7.298861, 1.705866, 8.18914], [7.29928, 4.323123, 7.052253], [0.005933, 2.103312, 5.676458], [0.016336, 5.725358, 15.903014], [0.014295, 8.337442, 17.052538], [7.302908, 6.114531, 18.371809], [7.300698, 8.716675, 19.562474], [1.467372, 6.17682, 0.649553], [1.465161, 8.778964, 1.840217], [0.004813, 6.556053, 3.159488], [0.002772, 9.168136, 4.309012], [7.303977, 7.954012, 14.535569], [0.010629, 5.734201, 13.159774], [0.011048, 8.351458, 12.022887], [7.300465, 6.143589, 10.686783], [1.467605, 8.749905, 9.525243], [0.00806, 6.542037, 8.18914], [0.008479, 9.159294, 7.052253], [1.464093, 6.939483, 5.676458]]}, "relaxed_by_dft_angstrom": {"symbols": ["Au", "Au", "Au", "Au", "Au", "Au", "Au", "Au", "Au", "Au", "Au", "Au", "Au", "Au", "Au", "Au", "Au", "Au", "Au", "Au", "Au", "Au", "Au", "Au", "Au", "Au", "Au", "Au", "Au", "Au", "Au", "Au", "Au", "Au", "Au", "Au", "Au", "Au", "Au", "Au", "Au", "Au", "Au", "Au", "Au", "Au", "Au", "Au", "Au", "Au", "Au", "Au", "Au", "Au", "Au", "Au", "Au", "Au", "Au", "Au", "Au", "Au", "Au", "Au", "Au", "Au", "Au", "Au", "Au", "Au", "Au", "Au", "Au", "Au", "Au", "Au", "Au", "Au", "Au", "Au", "Au", "Au", "Au", "Au", "Au", "Au", "Au", "Au", "Au", "Au", "Au", "Au", "Au", "Au", "Au", "Au"], "cell": [[8.748961, 0.0, 0.0], [0.0, 9.672341, 0.0], [-1.45816, 0.322411, 20.203903]], "positions": [[1.462733, 0.82337, 15.901835], [1.465332, 3.448402, 17.048125], [0.008065, 1.247848, 18.374719], [0.009498, 3.867455, 19.557189], [2.92593, 1.353698, 0.654838], [2.927363, 3.973306, 1.837307], [1.470097, 1.772751, 3.163901], [1.472696, 4.397784, 4.310191], [0.010022, 3.039723, 14.536268], [1.473554, 0.843399, 13.15572], [1.470501, 3.47619, 12.028495], [0.010741, 1.298794, 10.679949], [2.924688, 3.92236, 9.532078], [1.464928, 1.744964, 8.183531], [1.461875, 4.377754, 7.056307], [2.925407, 2.181431, 5.675758], [2.920893, 5.65954, 15.901835], [2.923492, 8.284573, 17.048125], [1.466226, 6.084018, 18.374719], [1.467659, 8.703626, 19.557189], [4.384091, 6.189869, 0.654838], [4.385524, 8.809476, 1.837307], [2.928257, 6.608922, 3.163901], [2.930856, 9.233954, 4.310191], [1.468182, 7.875893, 14.536268], [2.931714, 5.67957, 13.15572], [2.928662, 8.31236, 12.028495], [1.468901, 6.134964, 10.679949], [4.382848, 8.75853, 9.532078], [2.923088, 6.581134, 8.183531], [2.920035, 9.213925, 7.056307], [4.383567, 7.017601, 5.675758], [4.379053, 0.82337, 15.901835], [4.381652, 3.448402, 17.048125], [2.924386, 1.247848, 18.374719], [2.925819, 3.867455, 19.557189], [5.842251, 1.353698, 0.654838], [5.843684, 3.973306, 1.837307], [4.386417, 1.772751, 3.163901], [4.389017, 4.397784, 4.310191], [2.926343, 3.039723, 14.536268], [4.389874, 0.843399, 13.15572], [4.386822, 3.47619, 12.028495], [2.927061, 1.298794, 10.679949], [5.841008, 3.92236, 9.532078], [4.381248, 1.744964, 8.183531], [4.378195, 4.377754, 7.056307], [5.841727, 2.181431, 5.675758], [5.837213, 5.65954, 15.901835], [5.839812, 8.284573, 17.048125], [4.382546, 6.084018, 18.374719], [4.383979, 8.703626, 19.557189], [7.300411, 6.189869, 0.654838], [7.301844, 8.809476, 1.837307], [5.844578, 6.608922, 3.163901], [5.847177, 9.233954, 4.310191], [4.384503, 7.875893, 14.536268], [5.848035, 5.67957, 13.15572], [5.844982, 8.31236, 12.028495], [4.385221, 6.134964, 10.679949], [7.299168, 8.75853, 9.532078], [5.839408, 6.581134, 8.183531], [5.836355, 9.213925, 7.056307], [7.299887, 7.017601, 5.675758], [7.295373, 0.82337, 15.901835], [7.297973, 3.448402, 17.048125], [5.840706, 1.247848, 18.374719], [5.842139, 3.867455, 19.557189], [0.00961, 1.353698, 0.654838], [0.011043, 3.973306, 1.837307], [7.302738, 1.772751, 3.163901], [7.305337, 4.397784, 4.310191], [5.842663, 3.039723, 14.536268], [7.306195, 0.843399, 13.15572], [7.303142, 3.47619, 12.028495], [5.843382, 1.298794, 10.679949], [0.008368, 3.92236, 9.532078], [7.297568, 1.744964, 8.183531], [7.294516, 4.377754, 7.056307], [0.009086, 2.181431, 5.675758], [0.004572, 5.65954, 15.901835], [0.007172, 8.284573, 17.048125], [7.298866, 6.084018, 18.374719], [7.300299, 8.703626, 19.557189], [1.46777, 6.189869, 0.654838], [1.469203, 8.809476, 1.837307], [0.011937, 6.608922, 3.163901], [0.014536, 9.233954, 4.310191], [7.300823, 7.875893, 14.536268], [0.015394, 5.67957, 13.15572], [0.012341, 8.31236, 12.028495], [7.301542, 6.134964, 10.679949], [1.466528, 8.75853, 9.532078], [0.006767, 6.581134, 8.183531], [0.003715, 9.213925, 7.056307], [1.467247, 7.017601, 5.675758]]}}, {"cell": "Σ11(113) tilt boundary with one Pd", "site": "in place of one Au, 0.0 Å from site 4, with like sites only 2.86 Å apart, 12 neighbours at 2.85–2.97 Å and the next at 4.02", "energy_from_the_grain_eV": 0.025, "k_mesh": [4, 4, 2], "energy_eV": -1257517.7142751885, "stress_GPa": [[1.7309, 0.0142, -0.0679], [0.0142, 1.3075, -0.0878], [-0.0679, -0.0878, 0.4846]], "total_site_moment_bohr_magnetons": 0.0, "start_made_by": "relaxation in the learned potential PET-OMat", "start_angstrom": {"symbols": ["Au", "Au", "Au", "Au", "Au", "Au", "Au", "Au", "Au", "Au", "Au", "Au", "Pd", "Au", "Au", "Au", "Au", "Au", "Au", "Au", "Au", "Au", "Au", "Au", "Au", "Au", "Au", "Au", "Au", "Au", "Au", "Au", "Au", "Au", "Au", "Au", "Au", "Au", "Au", "Au", "Au", "Au", "Au", "Au", "Au", "Au", "Au", "Au", "Au", "Au", "Au", "Au", "Au", "Au", "Au", "Au", "Au", "Au", "Au", "Au", "Au", "Au", "Au", "Au", "Au", "Au", "Au", "Au", "Au", "Au", "Au", "Au", "Au", "Au", "Au", "Au", "Au", "Au", "Au", "Au", "Au", "Au", "Au", "Au", "Au", "Au", "Au", "Au", "Au", "Au", "Au", "Au", "Au", "Au", "Au", "Au"], "cell": [[8.748961, 0.0, 0.0], [0.0, 9.672341, 0.0], [-1.45816, 0.322411, 20.203903]], "positions": [[1.464277, 0.811266, 15.899982], [1.462866, 3.439024, 17.050571], [0.009817, 1.247248, 18.376251], [0.009125, 3.871154, 19.563201], [2.924627, 1.364453, 0.663255], [2.927568, 3.987871, 1.850075], [1.468279, 1.793635, 3.176261], [1.471453, 4.420445, 4.326864], [0.012017, 3.026006, 14.5272], [1.471537, 0.833527, 13.152583], [1.484479, 3.466504, 12.006879], [0.013481, 1.29159, 10.681643], [2.926429, 3.928447, 9.536435], [1.482103, 1.776493, 8.205222], [1.479334, 4.394513, 7.080766], [2.925535, 2.195501, 5.686538], [2.91667, 5.646502, 15.904206], [2.924097, 8.275713, 17.050766], [1.466929, 6.081445, 18.379133], [1.469237, 8.708265, 19.562228], [4.384013, 6.199424, 0.663104], [4.383774, 8.824338, 1.847127], [2.929093, 6.626087, 3.176331], [2.926698, 9.252623, 4.323416], [1.467695, 7.859646, 14.536539], [2.93522, 5.667972, 13.158007], [2.930772, 8.304995, 12.028264], [1.482985, 6.110043, 10.674839], [4.385163, 8.759598, 9.542784], [2.926515, 6.580219, 8.204442], [2.925948, 9.227535, 7.073266], [4.384236, 7.037412, 5.689372], [4.380113, 0.810226, 15.900897], [4.380161, 3.438494, 17.046997], [2.924739, 1.246741, 18.376944], [2.926071, 3.870861, 19.564017], [5.839929, 1.364733, 0.660519], [5.844465, 3.988811, 1.845505], [4.38557, 1.793446, 3.176805], [4.391837, 4.419986, 4.327454], [2.924147, 3.027397, 14.531659], [4.390523, 0.834148, 13.15336], [4.378261, 3.466836, 12.005904], [2.931022, 1.317902, 10.677667], [5.82931, 3.923685, 9.532717], [4.373134, 1.776082, 8.205603], [4.36429, 4.394139, 7.081805], [5.840396, 2.208906, 5.69059], [5.833446, 5.646794, 15.900624], [5.840589, 8.275031, 17.050531], [4.38235, 6.082221, 18.377553], [4.384894, 8.708147, 19.563043], [7.301092, 6.200501, 0.658646], [7.301174, 8.825774, 1.845089], [5.84652, 6.629732, 3.17296], [5.84402, 9.257008, 4.321245], [4.383975, 7.860062, 14.536546], [5.850453, 5.657932, 13.15056], [5.84237, 8.288622, 12.027579], [4.377868, 6.109499, 10.673863], [7.303574, 8.758559, 9.537419], [5.842348, 6.599757, 8.18709], [5.835141, 9.247259, 7.06967], [7.30072, 7.049733, 5.687479], [7.296231, 0.811857, 15.899931], [7.295972, 3.438234, 17.042856], [5.84198, 1.246518, 18.376351], [5.843173, 3.871415, 19.55868], [0.009357, 1.364844, 0.660556], [0.011254, 3.989253, 1.845462], [7.301333, 1.793525, 3.171434], [7.305732, 4.420477, 4.319753], [5.836576, 3.026233, 14.52466], [7.305976, 0.821624, 13.152163], [7.306018, 3.46016, 12.022193], [5.847976, 1.29118, 10.682446], [0.026242, 3.923909, 9.532411], [7.301876, 1.766064, 8.193273], [7.295749, 4.402375, 7.065542], [0.011225, 2.210039, 5.690561], [0.00029, 5.646803, 15.901805], [0.007681, 8.275877, 17.04955], [7.299904, 6.081495, 18.376697], [7.302459, 8.708914, 19.561358], [1.469254, 6.200288, 0.661804], [1.468479, 8.82436, 1.846778], [0.01235, 6.62979, 3.172797], [0.009964, 9.257455, 4.321839], [7.300124, 7.859653, 14.534909], [0.019699, 5.658061, 13.151946], [0.018952, 8.288278, 12.027391], [7.305333, 6.123141, 10.675128], [1.473552, 8.759912, 9.542659], [0.010924, 6.599579, 8.187486], [0.016373, 9.247305, 7.07022], [1.467792, 7.038469, 5.689519]]}, "relaxed_by_dft_angstrom": {"symbols": ["Au", "Au", "Au", "Au", "Au", "Au", "Au", "Au", "Au", "Au", "Au", "Au", "Pd", "Au", "Au", "Au", "Au", "Au", "Au", "Au", "Au", "Au", "Au", "Au", "Au", "Au", "Au", "Au", "Au", "Au", "Au", "Au", "Au", "Au", "Au", "Au", "Au", "Au", "Au", "Au", "Au", "Au", "Au", "Au", "Au", "Au", "Au", "Au", "Au", "Au", "Au", "Au", "Au", "Au", "Au", "Au", "Au", "Au", "Au", "Au", "Au", "Au", "Au", "Au", "Au", "Au", "Au", "Au", "Au", "Au", "Au", "Au", "Au", "Au", "Au", "Au", "Au", "Au", "Au", "Au", "Au", "Au", "Au", "Au", "Au", "Au", "Au", "Au", "Au", "Au", "Au", "Au", "Au", "Au", "Au", "Au"], "cell": [[8.748961, 0.0, 0.0], [0.0, 9.672341, 0.0], [-1.45816, 0.322411, 20.203903]], "positions": [[1.464277, 0.811266, 15.899982], [1.462866, 3.439024, 17.050571], [0.009817, 1.247248, 18.376251], [0.009125, 3.871154, 19.563201], [2.924627, 1.364453, 0.663255], [2.927568, 3.987871, 1.850075], [1.468279, 1.793635, 3.176261], [1.471453, 4.420445, 4.326864], [0.012017, 3.026006, 14.5272], [1.471537, 0.833527, 13.152583], [1.484479, 3.466504, 12.006879], [0.013481, 1.29159, 10.681643], [2.926429, 3.928447, 9.536435], [1.482103, 1.776493, 8.205222], [1.479334, 4.394513, 7.080766], [2.925535, 2.195501, 5.686538], [2.91667, 5.646502, 15.904206], [2.924097, 8.275713, 17.050766], [1.466929, 6.081445, 18.379133], [1.469237, 8.708265, 19.562228], [4.384013, 6.199424, 0.663104], [4.383774, 8.824338, 1.847127], [2.929093, 6.626087, 3.176331], [2.926698, 9.252623, 4.323416], [1.467695, 7.859646, 14.536539], [2.93522, 5.667972, 13.158007], [2.930772, 8.304995, 12.028264], [1.482985, 6.110043, 10.674839], [4.385163, 8.759598, 9.542784], [2.926515, 6.580219, 8.204442], [2.925948, 9.227535, 7.073266], [4.384236, 7.037412, 5.689372], [4.380113, 0.810226, 15.900897], [4.380161, 3.438494, 17.046997], [2.924739, 1.246741, 18.376944], [2.926071, 3.870861, 19.564017], [5.839929, 1.364733, 0.660519], [5.844465, 3.988811, 1.845505], [4.38557, 1.793446, 3.176805], [4.391837, 4.419986, 4.327454], [2.924147, 3.027397, 14.531659], [4.390523, 0.834148, 13.15336], [4.378261, 3.466836, 12.005904], [2.931022, 1.317902, 10.677667], [5.82931, 3.923685, 9.532717], [4.373134, 1.776082, 8.205603], [4.36429, 4.394139, 7.081805], [5.840396, 2.208906, 5.69059], [5.833446, 5.646794, 15.900624], [5.840589, 8.275031, 17.050531], [4.38235, 6.082221, 18.377553], [4.384894, 8.708147, 19.563043], [7.301092, 6.200501, 0.658646], [7.301174, 8.825774, 1.845089], [5.84652, 6.629732, 3.17296], [5.84402, 9.257008, 4.321245], [4.383975, 7.860062, 14.536546], [5.850453, 5.657932, 13.15056], [5.84237, 8.288622, 12.027579], [4.377868, 6.109499, 10.673863], [7.303574, 8.758559, 9.537419], [5.842348, 6.599757, 8.18709], [5.835141, 9.247259, 7.06967], [7.30072, 7.049733, 5.687479], [7.296231, 0.811857, 15.899931], [7.295972, 3.438234, 17.042856], [5.84198, 1.246518, 18.376351], [5.843173, 3.871415, 19.55868], [0.009357, 1.364844, 0.660556], [0.011254, 3.989253, 1.845462], [7.301333, 1.793525, 3.171434], [7.305732, 4.420477, 4.319753], [5.836576, 3.026233, 14.52466], [7.305976, 0.821624, 13.152163], [7.306018, 3.46016, 12.022193], [5.847976, 1.29118, 10.682446], [0.026242, 3.923909, 9.532411], [7.301876, 1.766064, 8.193273], [7.295749, 4.402375, 7.065542], [0.011225, 2.210039, 5.690561], [0.00029, 5.646803, 15.901805], [0.007681, 8.275877, 17.04955], [7.299904, 6.081495, 18.376697], [7.302459, 8.708914, 19.561358], [1.469254, 6.200288, 0.661804], [1.468479, 8.82436, 1.846778], [0.01235, 6.62979, 3.172797], [0.009964, 9.257455, 4.321839], [7.300124, 7.859653, 14.534909], [0.019699, 5.658061, 13.151946], [0.018952, 8.288278, 12.027391], [7.305333, 6.123141, 10.675128], [1.473552, 8.759912, 9.542659], [0.010924, 6.599579, 8.187486], [0.016373, 9.247305, 7.07022], [1.467792, 7.038469, 5.689519]]}}, {"cell": "Σ11(113) tilt boundary with one Pd", "site": "in place of one Au, 0.0 Å from site 1, with like sites only 2.75 Å apart, 11 neighbours at 2.73–2.95 Å and the next at 4.02", "energy_from_the_grain_eV": 0.121, "k_mesh": [4, 4, 2], "energy_eV": -1257517.619864459, "stress_GPa": [[1.732, 0.0166, -0.0683], [0.0166, 1.292, -0.117], [-0.0683, -0.117, 0.4257]], "total_site_moment_bohr_magnetons": 0.0, "start_made_by": "relaxation in the learned potential PET-OMat", "start_angstrom": {"symbols": ["Au", "Au", "Au", "Au", "Au", "Au", "Au", "Au", "Au", "Au", "Au", "Au", "Au", "Au", "Au", "Au", "Au", "Au", "Au", "Au", "Au", "Au", "Au", "Au", "Au", "Au", "Au", "Au", "Au", "Au", "Au", "Au", "Au", "Au", "Au", "Au", "Au", "Au", "Au", "Au", "Au", "Au", "Au", "Au", "Au", "Au", "Au", "Au", "Au", "Au", "Au", "Au", "Au", "Au", "Au", "Au", "Au", "Au", "Au", "Au", "Au", "Au", "Au", "Au", "Au", "Au", "Au", "Au", "Au", "Au", "Au", "Pd", "Au", "Au", "Au", "Au", "Au", "Au", "Au", "Au", "Au", "Au", "Au", "Au", "Au", "Au", "Au", "Au", "Au", "Au", "Au", "Au", "Au", "Au", "Au", "Au"], "cell": [[8.748961, 0.0, 0.0], [0.0, 9.672341, 0.0], [-1.45816, 0.322411, 20.203903]], "positions": [[1.466225, 0.818306, 15.907837], [1.462841, 3.439685, 17.065306], [0.009917, 1.238362, 18.384646], [0.005283, 3.856163, 19.577034], [2.923519, 1.335631, 0.667638], [2.925807, 3.962834, 1.853739], [1.468052, 1.772403, 3.170152], [1.452544, 4.403991, 4.317528], [0.010461, 3.040743, 14.542525], [1.472148, 0.850749, 13.15913], [1.474029, 3.484881, 12.030293], [0.015592, 1.314711, 10.676847], [2.929601, 3.934421, 9.532761], [1.470471, 1.763755, 8.17755], [1.465838, 4.400951, 7.061562], [2.925047, 2.201815, 5.675969], [2.916159, 5.652524, 15.908411], [2.925205, 8.275948, 17.056055], [1.466084, 6.071826, 18.386342], [1.469208, 8.689608, 19.568475], [4.384305, 6.175012, 0.67108], [4.387272, 8.792035, 1.850707], [2.927693, 6.600629, 3.179245], [2.924156, 9.238793, 4.313323], [1.468812, 7.875204, 14.542025], [2.936091, 5.684514, 13.160071], [2.930982, 8.321092, 12.03207], [1.472433, 6.146257, 10.682535], [4.390151, 8.774332, 9.532715], [2.926364, 6.602114, 8.188264], [2.928429, 9.233132, 7.057287], [4.385874, 7.035131, 5.679764], [4.382106, 0.818089, 15.908774], [4.379396, 3.440278, 17.055846], [2.925259, 1.237934, 18.3849], [2.926569, 3.856238, 19.576473], [5.839584, 1.344946, 0.665269], [5.852138, 3.967892, 1.857248], [4.381835, 1.772719, 3.16998], [4.406167, 4.403846, 4.317567], [2.923807, 3.038695, 14.54371], [4.390658, 0.851197, 13.159399], [4.390237, 3.484853, 12.029168], [2.932188, 1.309834, 10.681738], [5.851061, 3.94093, 9.527592], [4.388557, 1.763236, 8.177194], [4.380311, 4.400847, 7.061865], [5.852691, 2.229398, 5.663177], [5.83304, 5.654183, 15.907602], [5.842235, 8.277155, 17.055616], [4.380475, 6.074378, 18.382907], [4.384844, 8.692124, 19.567175], [7.299333, 6.182889, 0.663399], [7.299657, 8.807046, 1.848397], [5.85657, 6.592664, 3.181243], [5.844964, 9.243273, 4.313721], [4.385711, 7.877046, 14.541585], [5.851897, 5.687282, 13.158766], [5.847068, 8.323337, 12.031005], [4.389694, 6.146417, 10.681378], [7.304896, 8.779469, 9.530391], [5.846167, 6.60132, 8.183268], [5.849172, 9.239096, 7.053649], [7.299752, 7.002264, 5.66963], [7.298773, 0.818361, 15.906613], [7.295847, 3.439953, 17.055625], [5.842766, 1.238288, 18.384179], [5.840575, 3.858901, 19.565974], [0.007763, 1.344454, 0.665824], [-0.001255, 3.967656, 1.857997], [7.299351, 1.792869, 3.173415], [7.303498, 4.400657, 4.289295], [5.840697, 3.041257, 14.538951], [7.306126, 0.852718, 13.157224], [7.306601, 3.487689, 12.029647], [5.848339, 1.31464, 10.677069], [0.008627, 3.941088, 9.527845], [7.303989, 1.777287, 8.174514], [7.296958, 4.405418, 7.023634], [-0.002581, 2.229388, 5.663267], [0.000346, 5.6525, 15.909032], [0.009379, 8.276335, 17.055974], [7.299351, 6.073481, 18.383891], [7.30227, 8.692121, 19.566772], [1.466061, 6.175153, 0.670344], [1.462948, 8.791405, 1.851175], [-0.00125, 6.592821, 3.180741], [0.002725, 9.242448, 4.314452], [7.301608, 7.877045, 14.54077], [0.019382, 5.686887, 13.160426], [0.015227, 8.323322, 12.030949], [7.306083, 6.152769, 10.681629], [1.471523, 8.773913, 9.533172], [0.007387, 6.601279, 8.183053], [0.007972, 9.239582, 7.054471], [1.464575, 7.035491, 5.679598]]}, "relaxed_by_dft_angstrom": {"symbols": ["Au", "Au", "Au", "Au", "Au", "Au", "Au", "Au", "Au", "Au", "Au", "Au", "Au", "Au", "Au", "Au", "Au", "Au", "Au", "Au", "Au", "Au", "Au", "Au", "Au", "Au", "Au", "Au", "Au", "Au", "Au", "Au", "Au", "Au", "Au", "Au", "Au", "Au", "Au", "Au", "Au", "Au", "Au", "Au", "Au", "Au", "Au", "Au", "Au", "Au", "Au", "Au", "Au", "Au", "Au", "Au", "Au", "Au", "Au", "Au", "Au", "Au", "Au", "Au", "Au", "Au", "Au", "Au", "Au", "Au", "Au", "Pd", "Au", "Au", "Au", "Au", "Au", "Au", "Au", "Au", "Au", "Au", "Au", "Au", "Au", "Au", "Au", "Au", "Au", "Au", "Au", "Au", "Au", "Au", "Au", "Au"], "cell": [[8.748961, 0.0, 0.0], [0.0, 9.672341, 0.0], [-1.45816, 0.322411, 20.203903]], "positions": [[1.466225, 0.818306, 15.907837], [1.462841, 3.439685, 17.065306], [0.009917, 1.238362, 18.384646], [0.005283, 3.856163, 19.577034], [2.923519, 1.335631, 0.667638], [2.925807, 3.962834, 1.853739], [1.468052, 1.772403, 3.170152], [1.452544, 4.403991, 4.317528], [0.010461, 3.040743, 14.542525], [1.472148, 0.850749, 13.15913], [1.474029, 3.484881, 12.030293], [0.015592, 1.314711, 10.676847], [2.929601, 3.934421, 9.532761], [1.470471, 1.763755, 8.17755], [1.465838, 4.400951, 7.061562], [2.925047, 2.201815, 5.675969], [2.916159, 5.652524, 15.908411], [2.925205, 8.275948, 17.056055], [1.466084, 6.071826, 18.386342], [1.469208, 8.689608, 19.568475], [4.384305, 6.175012, 0.67108], [4.387272, 8.792035, 1.850707], [2.927693, 6.600629, 3.179245], [2.924156, 9.238793, 4.313323], [1.468812, 7.875204, 14.542025], [2.936091, 5.684514, 13.160071], [2.930982, 8.321092, 12.03207], [1.472433, 6.146257, 10.682535], [4.390151, 8.774332, 9.532715], [2.926364, 6.602114, 8.188264], [2.928429, 9.233132, 7.057287], [4.385874, 7.035131, 5.679764], [4.382106, 0.818089, 15.908774], [4.379396, 3.440278, 17.055846], [2.925259, 1.237934, 18.3849], [2.926569, 3.856238, 19.576473], [5.839584, 1.344946, 0.665269], [5.852138, 3.967892, 1.857248], [4.381835, 1.772719, 3.16998], [4.406167, 4.403846, 4.317567], [2.923807, 3.038695, 14.54371], [4.390658, 0.851197, 13.159399], [4.390237, 3.484853, 12.029168], [2.932188, 1.309834, 10.681738], [5.851061, 3.94093, 9.527592], [4.388557, 1.763236, 8.177194], [4.380311, 4.400847, 7.061865], [5.852691, 2.229398, 5.663177], [5.83304, 5.654183, 15.907602], [5.842235, 8.277155, 17.055616], [4.380475, 6.074378, 18.382907], [4.384844, 8.692124, 19.567175], [7.299333, 6.182889, 0.663399], [7.299657, 8.807046, 1.848397], [5.85657, 6.592664, 3.181243], [5.844964, 9.243273, 4.313721], [4.385711, 7.877046, 14.541585], [5.851897, 5.687282, 13.158766], [5.847068, 8.323337, 12.031005], [4.389694, 6.146417, 10.681378], [7.304896, 8.779469, 9.530391], [5.846167, 6.60132, 8.183268], [5.849172, 9.239096, 7.053649], [7.299752, 7.002264, 5.66963], [7.298773, 0.818361, 15.906613], [7.295847, 3.439953, 17.055625], [5.842766, 1.238288, 18.384179], [5.840575, 3.858901, 19.565974], [0.007763, 1.344454, 0.665824], [-0.001255, 3.967656, 1.857997], [7.299351, 1.792869, 3.173415], [7.303498, 4.400657, 4.289295], [5.840697, 3.041257, 14.538951], [7.306126, 0.852718, 13.157224], [7.306601, 3.487689, 12.029647], [5.848339, 1.31464, 10.677069], [0.008627, 3.941088, 9.527845], [7.303989, 1.777287, 8.174514], [7.296958, 4.405418, 7.023634], [-0.002581, 2.229388, 5.663267], [0.000346, 5.6525, 15.909032], [0.009379, 8.276335, 17.055974], [7.299351, 6.073481, 18.383891], [7.30227, 8.692121, 19.566772], [1.466061, 6.175153, 0.670344], [1.462948, 8.791405, 1.851175], [-0.00125, 6.592821, 3.180741], [0.002725, 9.242448, 4.314452], [7.301608, 7.877045, 14.54077], [0.019382, 5.686887, 13.160426], [0.015227, 8.323322, 12.030949], [7.306083, 6.152769, 10.681629], [1.471523, 8.773913, 9.533172], [0.007387, 6.601279, 8.183053], [0.007972, 9.239582, 7.054471], [1.464575, 7.035491, 5.679598]]}}, {"cell": "Σ11(113) tilt boundary with one Pd", "site": "in place of one Au, 0.0 Å from site 3, with like sites only 2.92 Å apart, 12 neighbours at 2.90–2.97 Å and the next at 4.16", "energy_from_the_grain_eV": 0.134, "k_mesh": [4, 4, 2], "energy_eV": -1257517.6065722522, "stress_GPa": [[1.742, 0.0168, -0.064], [0.0168, 1.2527, -0.102], [-0.064, -0.102, 0.4148]], "total_site_moment_bohr_magnetons": 0.0, "start_made_by": "relaxation in the learned potential PET-OMat", "start_angstrom": {"symbols": ["Au", "Au", "Au", "Au", "Au", "Au", "Au", "Au", "Au", "Au", "Au", "Au", "Au", "Au", "Au", "Au", "Au", "Au", "Au", "Au", "Au", "Au", "Au", "Au", "Au", "Au", "Au", "Au", "Au", "Au", "Au", "Pd", "Au", "Au", "Au", "Au", "Au", "Au", "Au", "Au", "Au", "Au", "Au", "Au", "Au", "Au", "Au", "Au", "Au", "Au", "Au", "Au", "Au", "Au", "Au", "Au", "Au", "Au", "Au", "Au", "Au", "Au", "Au", "Au", "Au", "Au", "Au", "Au", "Au", "Au", "Au", "Au", "Au", "Au", "Au", "Au", "Au", "Au", "Au", "Au", "Au", "Au", "Au", "Au", "Au", "Au", "Au", "Au", "Au", "Au", "Au", "Au", "Au", "Au", "Au", "Au"], "cell": [[8.748961, 0.0, 0.0], [0.0, 9.672341, 0.0], [-1.45816, 0.322411, 20.203903]], "positions": [[1.464727, 0.821655, 15.906875], [1.463493, 3.448408, 17.05569], [0.009638, 1.247747, 18.381762], [0.009593, 3.869437, 19.567712], [2.925138, 1.356812, 0.663349], [2.929208, 3.980835, 1.847638], [1.473852, 1.772969, 3.17494], [1.475841, 4.405337, 4.316434], [0.00859, 3.039225, 14.541154], [1.47194, 0.845353, 13.159017], [1.47291, 3.478126, 12.029244], [0.01369, 1.299082, 10.68071], [2.929286, 3.929223, 9.531566], [1.473217, 1.744404, 8.183197], [1.465164, 4.385624, 7.061163], [2.926588, 2.194839, 5.68052], [2.91715, 5.658744, 15.905381], [2.924801, 8.282969, 17.054266], [1.466382, 6.08442, 18.382666], [1.468954, 8.7044, 19.564168], [4.384862, 6.19487, 0.669439], [4.38457, 8.816062, 1.843035], [2.938842, 6.61975, 3.193227], [2.940888, 9.233057, 4.320933], [1.468019, 7.874629, 14.53854], [2.934335, 5.682159, 13.155991], [2.929626, 8.315404, 12.029844], [1.474884, 6.138007, 10.671722], [4.386363, 8.765578, 9.535075], [2.934687, 6.593002, 8.164012], [2.937791, 9.214551, 7.054751], [4.382539, 7.044681, 5.680695], [4.381005, 0.821572, 15.907655], [4.380148, 3.448, 17.054069], [2.925705, 1.249845, 18.381359], [2.926595, 3.871029, 19.566513], [5.841472, 1.357463, 0.663358], [5.844075, 3.981199, 1.84776], [4.385489, 1.78932, 3.173767], [4.390358, 4.427044, 4.324331], [2.924331, 3.041052, 14.539663], [4.389027, 0.847948, 13.159725], [4.389549, 3.480537, 12.029023], [2.930388, 1.302549, 10.681517], [5.843902, 3.929247, 9.531839], [4.385514, 1.761552, 8.182946], [4.380065, 4.40704, 7.051564], [5.8408, 2.194332, 5.680052], [5.834036, 5.657558, 15.905817], [5.840908, 8.28092, 17.056036], [4.38329, 6.084976, 18.382457], [4.386288, 8.704556, 19.565831], [7.298518, 6.193015, 0.672994], [7.299528, 8.812294, 1.8491], [5.83645, 6.620579, 3.193644], [5.830348, 9.233484, 4.320498], [4.384415, 7.876794, 14.53934], [5.851532, 5.681951, 13.155777], [5.846662, 8.314721, 12.02996], [4.387933, 6.141193, 10.675238], [7.300535, 8.760311, 9.529488], [5.831765, 6.592536, 8.164505], [5.826937, 9.213523, 7.054171], [7.282363, 7.026823, 5.68089], [7.296921, 0.819692, 15.907448], [7.296006, 3.44654, 17.053979], [5.842906, 1.247627, 18.38206], [5.843159, 3.86988, 19.566542], [0.008867, 1.355336, 0.664399], [0.011842, 3.974299, 1.849719], [7.297835, 1.772998, 3.174858], [7.305183, 4.405417, 4.316189], [5.840606, 3.040584, 14.538815], [7.305379, 0.844754, 13.159471], [7.305972, 3.478573, 12.029379], [5.846572, 1.302118, 10.681183], [0.012147, 3.921259, 9.531001], [7.297212, 1.743598, 8.182346], [7.294226, 4.384838, 7.061312], [0.009948, 2.190099, 5.681353], [-2.8e-05, 5.656757, 15.904003], [0.008415, 8.280689, 17.05349], [7.299876, 6.082822, 18.386803], [7.302806, 8.702615, 19.567093], [1.471605, 6.193157, 0.673481], [1.47057, 8.812073, 1.849196], [0.013248, 6.615907, 3.179902], [0.010858, 9.238746, 4.318033], [7.300164, 7.873589, 14.539611], [0.018429, 5.681263, 13.152013], [0.013793, 8.312857, 12.028075], [7.302308, 6.138578, 10.671104], [1.472215, 8.760363, 9.529716], [0.008895, 6.586721, 8.178019], [0.008025, 9.217882, 7.058659], [1.482832, 7.027661, 5.681193]]}, "relaxed_by_dft_angstrom": {"symbols": ["Au", "Au", "Au", "Au", "Au", "Au", "Au", "Au", "Au", "Au", "Au", "Au", "Au", "Au", "Au", "Au", "Au", "Au", "Au", "Au", "Au", "Au", "Au", "Au", "Au", "Au", "Au", "Au", "Au", "Au", "Au", "Pd", "Au", "Au", "Au", "Au", "Au", "Au", "Au", "Au", "Au", "Au", "Au", "Au", "Au", "Au", "Au", "Au", "Au", "Au", "Au", "Au", "Au", "Au", "Au", "Au", "Au", "Au", "Au", "Au", "Au", "Au", "Au", "Au", "Au", "Au", "Au", "Au", "Au", "Au", "Au", "Au", "Au", "Au", "Au", "Au", "Au", "Au", "Au", "Au", "Au", "Au", "Au", "Au", "Au", "Au", "Au", "Au", "Au", "Au", "Au", "Au", "Au", "Au", "Au", "Au"], "cell": [[8.748961, 0.0, 0.0], [0.0, 9.672341, 0.0], [-1.45816, 0.322411, 20.203903]], "positions": [[1.464727, 0.821655, 15.906875], [1.463493, 3.448408, 17.05569], [0.009638, 1.247747, 18.381762], [0.009593, 3.869437, 19.567712], [2.925138, 1.356812, 0.663349], [2.929208, 3.980835, 1.847638], [1.473852, 1.772969, 3.17494], [1.475841, 4.405337, 4.316434], [0.00859, 3.039225, 14.541154], [1.47194, 0.845353, 13.159017], [1.47291, 3.478126, 12.029244], [0.01369, 1.299082, 10.68071], [2.929286, 3.929223, 9.531566], [1.473217, 1.744404, 8.183197], [1.465164, 4.385624, 7.061163], [2.926588, 2.194839, 5.68052], [2.91715, 5.658744, 15.905381], [2.924801, 8.282969, 17.054266], [1.466382, 6.08442, 18.382666], [1.468954, 8.7044, 19.564168], [4.384862, 6.19487, 0.669439], [4.38457, 8.816062, 1.843035], [2.938842, 6.61975, 3.193227], [2.940888, 9.233057, 4.320933], [1.468019, 7.874629, 14.53854], [2.934335, 5.682159, 13.155991], [2.929626, 8.315404, 12.029844], [1.474884, 6.138007, 10.671722], [4.386363, 8.765578, 9.535075], [2.934687, 6.593002, 8.164012], [2.937791, 9.214551, 7.054751], [4.382539, 7.044681, 5.680695], [4.381005, 0.821572, 15.907655], [4.380148, 3.448, 17.054069], [2.925705, 1.249845, 18.381359], [2.926595, 3.871029, 19.566513], [5.841472, 1.357463, 0.663358], [5.844075, 3.981199, 1.84776], [4.385489, 1.78932, 3.173767], [4.390358, 4.427044, 4.324331], [2.924331, 3.041052, 14.539663], [4.389027, 0.847948, 13.159725], [4.389549, 3.480537, 12.029023], [2.930388, 1.302549, 10.681517], [5.843902, 3.929247, 9.531839], [4.385514, 1.761552, 8.182946], [4.380065, 4.40704, 7.051564], [5.8408, 2.194332, 5.680052], [5.834036, 5.657558, 15.905817], [5.840908, 8.28092, 17.056036], [4.38329, 6.084976, 18.382457], [4.386288, 8.704556, 19.565831], [7.298518, 6.193015, 0.672994], [7.299528, 8.812294, 1.8491], [5.83645, 6.620579, 3.193644], [5.830348, 9.233484, 4.320498], [4.384415, 7.876794, 14.53934], [5.851532, 5.681951, 13.155777], [5.846662, 8.314721, 12.02996], [4.387933, 6.141193, 10.675238], [7.300535, 8.760311, 9.529488], [5.831765, 6.592536, 8.164505], [5.826937, 9.213523, 7.054171], [7.282363, 7.026823, 5.68089], [7.296921, 0.819692, 15.907448], [7.296006, 3.44654, 17.053979], [5.842906, 1.247627, 18.38206], [5.843159, 3.86988, 19.566542], [0.008867, 1.355336, 0.664399], [0.011842, 3.974299, 1.849719], [7.297835, 1.772998, 3.174858], [7.305183, 4.405417, 4.316189], [5.840606, 3.040584, 14.538815], [7.305379, 0.844754, 13.159471], [7.305972, 3.478573, 12.029379], [5.846572, 1.302118, 10.681183], [0.012147, 3.921259, 9.531001], [7.297212, 1.743598, 8.182346], [7.294226, 4.384838, 7.061312], [0.009948, 2.190099, 5.681353], [-2.8e-05, 5.656757, 15.904003], [0.008415, 8.280689, 17.05349], [7.299876, 6.082822, 18.386803], [7.302806, 8.702615, 19.567093], [1.471605, 6.193157, 0.673481], [1.47057, 8.812073, 1.849196], [0.013248, 6.615907, 3.179902], [0.010858, 9.238746, 4.318033], [7.300164, 7.873589, 14.539611], [0.018429, 5.681263, 13.152013], [0.013793, 8.312857, 12.028075], [7.302308, 6.138578, 10.671104], [1.472215, 8.760363, 9.529716], [0.008895, 6.586721, 8.178019], [0.008025, 9.217882, 7.058659], [1.482832, 7.027661, 5.681193]]}}, {"cell": "clean Σ5(100) twist boundary", "k_mesh": [4, 4, 2], "energy_eV": -1316346.947718376, "stress_GPa": [[1.8846, -0.038, -0.0541], [-0.038, 1.7833, 0.018], [-0.0541, 0.018, 0.1908]], "total_site_moment_bohr_magnetons": 0.0, "start_made_by": "relaxation in the learned potential PET-OMat", "start_angstrom": {"symbols": ["Au", "Au", "Au", "Au", "Au", "Au", "Au", "Au", "Au", "Au", "Au", "Au", "Au", "Au", "Au", "Au", "Au", "Au", "Au", "Au", "Au", "Au", "Au", "Au", "Au", "Au", "Au", "Au", "Au", "Au", "Au", "Au", "Au", "Au", "Au", "Au", "Au", "Au", "Au", "Au", "Au", "Au", "Au", "Au", "Au", "Au", "Au", "Au", "Au", "Au", "Au", "Au", "Au", "Au", "Au", "Au", "Au", "Au", "Au", "Au", "Au", "Au", "Au", "Au", "Au", "Au", "Au", "Au", "Au", "Au", "Au", "Au", "Au", "Au", "Au", "Au", "Au", "Au", "Au", "Au", "Au", "Au", "Au", "Au", "Au", "Au", "Au", "Au", "Au", "Au", "Au", "Au", "Au", "Au", "Au", "Au", "Au", "Au", "Au", "Au"], "cell": [[8.748961, -2.91632, 0.0], [2.91632, 8.748961, 0.0], [1.749792, -0.583264, 21.268301]], "positions": [[10.52832, 2.248546, 17.20622], [4.685574, 2.324675, 16.860195], [4.673985, 5.31329, 17.206249], [7.675675, 2.337467, 17.205697], [10.43812, -0.601266, 17.205359], [11.928068, 3.802462, 19.191777], [6.127068, 3.735578, 19.197805], [9.05504, 0.870618, 19.289798], [3.24663, 0.924336, 19.188972], [3.276237, 3.7679, 19.193999], [0.018773, 0.001207, 0.010574], [10.527249, -0.582976, 21.277035], [10.520151, 2.338549, 21.267928], [2.93247, 2.913242, 0.02152], [2.925372, 5.834768, 0.012413], [1.524553, 1.449329, 2.097671], [10.176384, 1.483891, 2.09545], [10.205991, 4.327455, 2.100476], [4.397581, 4.381173, 1.99965], [7.325553, 1.516214, 2.091643], [2.9243, 3.003246, 4.083229], [3.014501, 5.853057, 4.08409], [5.776946, 2.914324, 4.083752], [8.778636, -0.061499, 4.0832], [8.767047, 2.927117, 4.429254], [2.695462, 1.97962, 14.71824], [10.855504, 3.252784, 14.71735], [4.333188, 4.31359, 14.71738], [6.668658, 2.67314, 14.717902], [9.053063, 0.868845, 15.063404], [4.685056, 2.32728, 12.633801], [4.145741, 6.396571, 12.731822], [9.364015, -1.114792, 12.734627], [8.74641, 2.862464, 12.725794], [11.046468, 1.177823, 12.729601], [9.642631, -3.206745, 10.644724], [9.058894, 0.871101, 10.633778], [2.635133, 2.047729, 10.646564], [10.817488, 3.204062, 10.642885], [4.393726, 4.380691, 10.655671], [8.767564, 2.924512, 8.655648], [2.406153, 4.073968, 8.559848], [4.706211, 2.389328, 8.563655], [4.088606, 6.366584, 8.554822], [9.30688, -1.14478, 8.557627], [10.757159, 3.272172, 6.571209], [4.399557, 4.382946, 6.226045], [6.783963, 2.578652, 6.571547], [9.119432, 0.938202, 6.572069], [2.597117, 1.999008, 6.572098], [4.695679, -0.667775, 17.20622], [10.518215, 5.240995, 16.860195], [7.590305, -0.519351, 17.206249], [1.843034, -0.578853, 17.205697], [7.521799, 5.231375, 17.205359], [6.095427, 0.886142, 19.191777], [9.043388, -2.097063, 19.197805], [6.138719, 6.703259, 19.289798], [9.079271, 3.840657, 19.188972], [9.108878, 6.684221, 19.193999], [5.851414, 2.917528, 0.010574], [7.610928, 5.249665, 21.277035], [4.68751, -0.577771, 21.267928], [8.765111, 5.829563, 0.02152], [5.841692, 0.002127, 0.012413], [7.357194, 4.36565, 2.097671], [4.343743, -1.432429, 2.09545], [4.37335, 1.411135, 2.100476], [7.313901, -1.451468, 1.99965], [4.409232, 7.348855, 2.091643], [8.756941, 5.919566, 4.083229], [5.930821, 0.020416, 4.08409], [11.609587, 5.830644, 4.083752], [5.862316, 5.771142, 4.0832], [2.934406, 0.010796, 4.429254], [8.528103, 4.89594, 14.71824], [5.022863, 0.336463, 14.71735], [7.249509, -1.519051, 14.71738], [9.584978, -3.159501, 14.717902], [6.136743, 6.701486, 15.063404], [10.517697, 5.2436, 12.633801], [7.062061, 0.56393, 12.731822], [6.447695, 4.717849, 12.734627], [2.913769, -0.053857, 12.725794], [5.213827, -1.738497, 12.729601], [6.72631, 2.625896, 10.644724], [6.142574, 6.703742, 10.633778], [8.467774, 4.96405, 10.646564], [4.984847, 0.287742, 10.642885], [7.310047, -1.45195, 10.655671], [2.934923, 0.008191, 8.655648], [5.322473, -1.758673, 8.559848], [10.538852, 5.305648, 8.563655], [7.004926, 0.533943, 8.554822], [6.39056, 4.687861, 8.557627], [4.924518, 0.355851, 6.571209], [7.315878, -1.449695, 6.226045], [3.867642, 8.411293, 6.571547], [6.203112, 6.770843, 6.572069], [8.429758, 4.915328, 6.572098]]}, "relaxed_by_dft_angstrom": {"symbols": ["Au", "Au", "Au", "Au", "Au", "Au", "Au", "Au", "Au", "Au", "Au", "Au", "Au", "Au", "Au", "Au", "Au", "Au", "Au", "Au", "Au", "Au", "Au", "Au", "Au", "Au", "Au", "Au", "Au", "Au", "Au", "Au", "Au", "Au", "Au", "Au", "Au", "Au", "Au", "Au", "Au", "Au", "Au", "Au", "Au", "Au", "Au", "Au", "Au", "Au", "Au", "Au", "Au", "Au", "Au", "Au", "Au", "Au", "Au", "Au", "Au", "Au", "Au", "Au", "Au", "Au", "Au", "Au", "Au", "Au", "Au", "Au", "Au", "Au", "Au", "Au", "Au", "Au", "Au", "Au", "Au", "Au", "Au", "Au", "Au", "Au", "Au", "Au", "Au", "Au", "Au", "Au", "Au", "Au", "Au", "Au", "Au", "Au", "Au", "Au"], "cell": [[8.748961, -2.91632, 0.0], [2.91632, 8.748961, 0.0], [1.749792, -0.583264, 21.268301]], "positions": [[10.526207, 2.264002, 17.208182], [4.684093, 2.327112, 16.847706], [4.674184, 5.304876, 17.207951], [7.659124, 2.337966, 17.210229], [10.451172, -0.59909, 17.207412], [11.932421, 3.810074, 19.191038], [6.125629, 3.748337, 19.205041], [9.05925, 0.8701, 19.289341], [3.245659, 0.915497, 19.188831], [3.271506, 3.769402, 19.191925], [0.018774, 0.001207, 0.010574], [10.532606, -0.584734, 21.27878], [10.524332, 2.340078, 21.271041], [2.928289, 2.911713, 0.018408], [2.920015, 5.836526, 0.010669], [1.5202, 1.441717, 2.098411], [10.181115, 1.48239, 2.097524], [10.206961, 4.336295, 2.100617], [4.393371, 4.381691, 2.000107], [7.326992, 1.503454, 2.084407], [2.926414, 2.98779, 4.081267], [3.001449, 5.850881, 4.082037], [5.793497, 2.913825, 4.07922], [8.778437, -0.053084, 4.081498], [8.768527, 2.92468, 4.441743], [2.686326, 1.989192, 14.716188], [10.850295, 3.246172, 14.715649], [4.344153, 4.324686, 14.715418], [6.682198, 2.663608, 14.71337], [9.05571, 0.869907, 15.075893], [4.681378, 2.329391, 12.634258], [4.146825, 6.405272, 12.732562], [9.359488, -1.122446, 12.734768], [8.755216, 2.871808, 12.718558], [11.051153, 1.176186, 12.731675], [9.642631, -3.206745, 10.644724], [9.061322, 0.867369, 10.63689], [2.629792, 2.049537, 10.64482], [10.822828, 3.202255, 10.644629], [4.391299, 4.384423, 10.652558], [8.771243, 2.922401, 8.655191], [2.401467, 4.075605, 8.557774], [4.697404, 2.379983, 8.570891], [4.093133, 6.374237, 8.554681], [9.305796, -1.153481, 8.556887], [10.766295, 3.262599, 6.573261], [4.396911, 4.381885, 6.213555], [6.770423, 2.588183, 6.576078], [9.108468, 0.927105, 6.574031], [2.602325, 2.005619, 6.5738], [4.693566, -0.652319, 17.208182], [10.516734, 5.243432, 16.847706], [7.590505, -0.527765, 17.207951], [1.826484, -0.578354, 17.210229], [7.534852, 5.233551, 17.207412], [6.09978, 0.893754, 19.191038], [9.041949, -2.084303, 19.205041], [6.142929, 6.702741, 19.289341], [9.0783, 3.831817, 19.188831], [9.104147, 6.685722, 19.191925], [5.851414, 2.917528, 0.010574], [7.616285, 5.247906, 21.27878], [4.691691, -0.576242, 21.271041], [8.760929, 5.828033, 0.018408], [5.836336, 0.003885, 0.010669], [7.352841, 4.358038, 2.098411], [4.348474, -1.433931, 2.097524], [4.374321, 1.419974, 2.100617], [7.309692, -1.450949, 2.000107], [4.410671, 7.336095, 2.084407], [8.759055, 5.90411, 4.081267], [5.917769, 0.018241, 4.082037], [11.626137, 5.830146, 4.07922], [5.862116, 5.779556, 4.081498], [2.935887, 0.008359, 4.441743], [8.518966, 4.905513, 14.716188], [5.017655, 0.329852, 14.715649], [7.260473, -1.507954, 14.715418], [9.598518, -3.169032, 14.71337], [6.139389, 6.702547, 15.075893], [10.514018, 5.245711, 12.634258], [7.063145, 0.572632, 12.732562], [6.443167, 4.710195, 12.734768], [2.922576, -0.044512, 12.718558], [5.218513, -1.740134, 12.731675], [6.72631, 2.625896, 10.644724], [6.145001, 6.700009, 10.63689], [8.462433, 4.965857, 10.64482], [4.990188, 0.285934, 10.644629], [7.307619, -1.448218, 10.652558], [2.938603, 0.00608, 8.655191], [5.317788, -1.757035, 8.557774], [10.530045, 5.296304, 8.570891], [7.009453, 0.541597, 8.554681], [6.389475, 4.67916, 8.556887], [4.933654, 0.346279, 6.573261], [7.313232, -1.450756, 6.213555], [3.854103, 8.420824, 6.576078], [6.192147, 6.759746, 6.574031], [8.434966, 4.92194, 6.5738]]}}, {"cell": "Σ5(100) twist boundary with one Pd", "site": "in place of one Au, 0.0 Å from site 5, 12 neighbours at 2.84–2.92 Å and the next at 4.06", "energy_from_the_grain_eV": 0.03, "k_mesh": [4, 4, 2], "energy_eV": -1310169.5548893297, "stress_GPa": [[2.1526, -0.0452, -0.0407], [-0.0452, 2.0386, 0.0182], [-0.0407, 0.0182, 0.3942]], "total_site_moment_bohr_magnetons": 0.0, "start_made_by": "relaxation in the learned potential PET-OMat", "start_angstrom": {"symbols": ["Au", "Au", "Au", "Au", "Au", "Au", "Au", "Au", "Au", "Au", "Au", "Au", "Au", "Au", "Au", "Au", "Au", "Au", "Au", "Au", "Au", "Au", "Au", "Au", "Au", "Au", "Au", "Au", "Au", "Au", "Au", "Au", "Au", "Au", "Au", "Au", "Au", "Au", "Au", "Au", "Au", "Au", "Au", "Au", "Au", "Au", "Au", "Au", "Au", "Au", "Au", "Au", "Au", "Au", "Au", "Au", "Au", "Au", "Au", "Au", "Au", "Au", "Au", "Au", "Au", "Au", "Au", "Au", "Au", "Au", "Au", "Au", "Au", "Au", "Au", "Au", "Au", "Au", "Au", "Au", "Pd", "Au", "Au", "Au", "Au", "Au", "Au", "Au", "Au", "Au", "Au", "Au", "Au", "Au", "Au", "Au", "Au", "Au", "Au", "Au"], "cell": [[8.748961, -2.91632, 0.0], [2.91632, 8.748961, 0.0], [1.749792, -0.583264, 21.268301]], "positions": [[10.541803, 2.262022, 17.197332], [4.684421, 2.329931, 16.843925], [4.685746, 5.305555, 17.206066], [7.664596, 2.330749, 17.205703], [10.455658, -0.594237, 17.2067], [11.94118, 3.811359, 19.186414], [6.134798, 3.745897, 19.205892], [9.065904, 0.872034, 19.287733], [3.250409, 0.915889, 19.188823], [3.280126, 3.770883, 19.192509], [0.023194, 0.003904, 0.011195], [10.537343, -0.582169, 21.280159], [10.5316, 2.342439, 21.272332], [2.934435, 2.911978, 0.021471], [2.927515, 5.837256, 0.011773], [1.523328, 1.44531, 2.102311], [10.184998, 1.484933, 2.103035], [10.212794, 4.339654, 2.102927], [4.398226, 4.382918, 2.006134], [7.32934, 1.50354, 2.088207], [2.928105, 2.98808, 4.09108], [3.00305, 5.853268, 4.088689], [5.796823, 2.915669, 4.087899], [8.778948, -0.047439, 4.089435], [8.765644, 2.926829, 4.451999], [2.680985, 1.964595, 14.714865], [10.807903, 3.265661, 14.700748], [4.306667, 4.334546, 14.715988], [6.682302, 2.703127, 14.715672], [9.05535, 0.87303, 15.071988], [4.679904, 2.336108, 12.647051], [4.096897, 6.419615, 12.725188], [9.3495, -1.163774, 12.725304], [8.757696, 2.927422, 12.706834], [11.015709, 1.160087, 12.747305], [9.631792, -3.210204, 10.663725], [9.058648, 0.874293, 10.647698], [2.629155, 2.043312, 10.664468], [10.811495, 3.22119, 10.663094], [4.374686, 4.390817, 10.670021], [8.768752, 2.933783, 8.667495], [2.392107, 4.079976, 8.577275], [4.693568, 2.386011, 8.590124], [4.084972, 6.377646, 8.566985], [9.307578, -1.154577, 8.57204], [10.761916, 3.259705, 6.579682], [4.393081, 4.385175, 6.225262], [6.763034, 2.595597, 6.592644], [9.099633, 0.927788, 6.588114], [2.602328, 2.01137, 6.589168], [4.695513, -0.654281, 17.204095], [10.515137, 5.245497, 16.852697], [7.59004, -0.528857, 17.202211], [1.831666, -0.569982, 17.201025], [7.537916, 5.224095, 17.200427], [6.103854, 0.89107, 19.19086], [9.046242, -2.08279, 19.201605], [6.148936, 6.70367, 19.287891], [9.087377, 3.82782, 19.182373], [9.107506, 6.682413, 19.187748], [5.858377, 2.917482, 0.012247], [7.623602, 5.246734, 21.279369], [4.696373, -0.576733, 21.274001], [8.765852, 5.828429, 0.017617], [5.840012, 0.00377, 0.009552], [7.358161, 4.358675, 2.104227], [4.351422, -1.433082, 2.102632], [4.378197, 1.421723, 2.106281], [7.31166, -1.447864, 2.004642], [4.414836, 7.336946, 2.088804], [8.763775, 5.905062, 4.087224], [5.916718, 0.0207, 4.092549], [11.631265, 5.834989, 4.083782], [5.865541, 5.78107, 4.091562], [2.937511, 0.011825, 4.453173], [8.523219, 4.951682, 14.698571], [5.045499, 0.336166, 14.716194], [7.289791, -1.50926, 14.701223], [9.581778, -3.1962, 14.701903], [6.136435, 6.709017, 15.073201], [10.509277, 5.254251, 12.630431], [7.092455, 0.60553, 12.746937], [6.414792, 4.74827, 12.749388], [2.943531, -0.070248, 12.735153], [5.262863, -1.737891, 12.720186], [6.72205, 2.646939, 10.661001], [6.142056, 6.705414, 10.647754], [8.472469, 4.982057, 10.66127], [4.999207, 0.292505, 10.660882], [7.315179, -1.452779, 10.669161], [2.93761, 0.007238, 8.671808], [5.321514, -1.750648, 8.569842], [10.529767, 5.299964, 8.57172], [7.010898, 0.548731, 8.575125], [6.388295, 4.688603, 8.576661], [4.934502, 0.349748, 6.588299], [7.313022, -1.447554, 6.222122], [3.854086, 8.423479, 6.583781], [6.18802, 6.762867, 6.587121], [8.428871, 4.926984, 6.581557]]}, "relaxed_by_dft_angstrom": {"symbols": ["Au", "Au", "Au", "Au", "Au", "Au", "Au", "Au", "Au", "Au", "Au", "Au", "Au", "Au", "Au", "Au", "Au", "Au", "Au", "Au", "Au", "Au", "Au", "Au", "Au", "Au", "Au", "Au", "Au", "Au", "Au", "Au", "Au", "Au", "Au", "Au", "Au", "Au", "Au", "Au", "Au", "Au", "Au", "Au", "Au", "Au", "Au", "Au", "Au", "Au", "Au", "Au", "Au", "Au", "Au", "Au", "Au", "Au", "Au", "Au", "Au", "Au", "Au", "Au", "Au", "Au", "Au", "Au", "Au", "Au", "Au", "Au", "Au", "Au", "Au", "Au", "Au", "Au", "Au", "Au", "Pd", "Au", "Au", "Au", "Au", "Au", "Au", "Au", "Au", "Au", "Au", "Au", "Au", "Au", "Au", "Au", "Au", "Au", "Au", "Au"], "cell": [[8.748961, -2.91632, 0.0], [2.91632, 8.748961, 0.0], [1.749792, -0.583264, 21.268301]], "positions": [[10.541803, 2.262022, 17.197332], [4.684421, 2.329931, 16.843925], [4.685746, 5.305555, 17.206066], [7.664596, 2.330749, 17.205703], [10.455658, -0.594237, 17.2067], [11.94118, 3.811359, 19.186414], [6.134798, 3.745897, 19.205892], [9.065904, 0.872034, 19.287733], [3.250409, 0.915889, 19.188823], [3.280126, 3.770883, 19.192509], [0.023194, 0.003904, 0.011195], [10.537343, -0.582169, 21.280159], [10.5316, 2.342439, 21.272332], [2.934435, 2.911978, 0.021471], [2.927515, 5.837256, 0.011773], [1.523328, 1.44531, 2.102311], [10.184998, 1.484933, 2.103035], [10.212794, 4.339654, 2.102927], [4.398226, 4.382918, 2.006134], [7.32934, 1.50354, 2.088207], [2.928105, 2.98808, 4.09108], [3.00305, 5.853268, 4.088689], [5.796823, 2.915669, 4.087899], [8.778948, -0.047439, 4.089435], [8.765644, 2.926829, 4.451999], [2.680985, 1.964595, 14.714865], [10.807903, 3.265661, 14.700748], [4.306667, 4.334546, 14.715988], [6.682302, 2.703127, 14.715672], [9.05535, 0.87303, 15.071988], [4.679904, 2.336108, 12.647051], [4.096897, 6.419615, 12.725188], [9.3495, -1.163774, 12.725304], [8.757696, 2.927422, 12.706834], [11.015709, 1.160087, 12.747305], [9.631792, -3.210204, 10.663725], [9.058648, 0.874293, 10.647698], [2.629155, 2.043312, 10.664468], [10.811495, 3.22119, 10.663094], [4.374686, 4.390817, 10.670021], [8.768752, 2.933783, 8.667495], [2.392107, 4.079976, 8.577275], [4.693568, 2.386011, 8.590124], [4.084972, 6.377646, 8.566985], [9.307578, -1.154577, 8.57204], [10.761916, 3.259705, 6.579682], [4.393081, 4.385175, 6.225262], [6.763034, 2.595597, 6.592644], [9.099633, 0.927788, 6.588114], [2.602328, 2.01137, 6.589168], [4.695513, -0.654281, 17.204095], [10.515137, 5.245497, 16.852697], [7.59004, -0.528857, 17.202211], [1.831666, -0.569982, 17.201025], [7.537916, 5.224095, 17.200427], [6.103854, 0.89107, 19.19086], [9.046242, -2.08279, 19.201605], [6.148936, 6.70367, 19.287891], [9.087377, 3.82782, 19.182373], [9.107506, 6.682413, 19.187748], [5.858377, 2.917482, 0.012247], [7.623602, 5.246734, 21.279369], [4.696373, -0.576733, 21.274001], [8.765852, 5.828429, 0.017617], [5.840012, 0.00377, 0.009552], [7.358161, 4.358675, 2.104227], [4.351422, -1.433082, 2.102632], [4.378197, 1.421723, 2.106281], [7.31166, -1.447864, 2.004642], [4.414836, 7.336946, 2.088804], [8.763775, 5.905062, 4.087224], [5.916718, 0.0207, 4.092549], [11.631265, 5.834989, 4.083782], [5.865541, 5.78107, 4.091562], [2.937511, 0.011825, 4.453173], [8.523219, 4.951682, 14.698571], [5.045499, 0.336166, 14.716194], [7.289791, -1.50926, 14.701223], [9.581778, -3.1962, 14.701903], [6.136435, 6.709017, 15.073201], [10.509277, 5.254251, 12.630431], [7.092455, 0.60553, 12.746937], [6.414792, 4.74827, 12.749388], [2.943531, -0.070248, 12.735153], [5.262863, -1.737891, 12.720186], [6.72205, 2.646939, 10.661001], [6.142056, 6.705414, 10.647754], [8.472469, 4.982057, 10.66127], [4.999207, 0.292505, 10.660882], [7.315179, -1.452779, 10.669161], [2.93761, 0.007238, 8.671808], [5.321514, -1.750648, 8.569842], [10.529767, 5.299964, 8.57172], [7.010898, 0.548731, 8.575125], [6.388295, 4.688603, 8.576661], [4.934502, 0.349748, 6.588299], [7.313022, -1.447554, 6.222122], [3.854086, 8.423479, 6.583781], [6.18802, 6.762867, 6.587121], [8.428871, 4.926984, 6.581557]]}}, {"cell": "Σ5(100) twist boundary with one Pd", "site": "in place of one Au, 0.0 Å from site 3, 12 neighbours at 2.84–3.09 Å and the next at 4.04", "energy_from_the_grain_eV": 0.04, "k_mesh": [4, 4, 2], "energy_eV": -1310169.5450938265, "stress_GPa": [[2.1298, -0.0552, -0.0132], [-0.0552, 2.032, 0.048], [-0.0132, 0.048, 0.3993]], "total_site_moment_bohr_magnetons": 0.0, "start_made_by": "relaxation in the learned potential PET-OMat", "start_angstrom": {"symbols": ["Au", "Au", "Au", "Au", "Au", "Au", "Au", "Au", "Au", "Au", "Au", "Au", "Au", "Au", "Au", "Au", "Au", "Au", "Au", "Au", "Au", "Au", "Au", "Au", "Au", "Au", "Au", "Au", "Au", "Au", "Au", "Au", "Au", "Au", "Au", "Au", "Au", "Au", "Au", "Au", "Au", "Au", "Au", "Au", "Au", "Au", "Au", "Au", "Au", "Au", "Au", "Au", "Au", "Au", "Au", "Au", "Au", "Au", "Au", "Au", "Au", "Au", "Au", "Au", "Au", "Au", "Au", "Au", "Au", "Pd", "Au", "Au", "Au", "Au", "Au", "Au", "Au", "Au", "Au", "Au", "Au", "Au", "Au", "Au", "Au", "Au", "Au", "Au", "Au", "Au", "Au", "Au", "Au", "Au", "Au", "Au", "Au", "Au", "Au", "Au"], "cell": [[8.748961, -2.91632, 0.0], [2.91632, 8.748961, 0.0], [1.749792, -0.583264, 21.268301]], "positions": [[10.534049, 2.273781, 17.224733], [4.686297, 2.331627, 16.856394], [4.682803, 5.309265, 17.217303], [7.664553, 2.345263, 17.221837], [10.467619, -0.586561, 17.227989], [11.944969, 3.823667, 19.202126], [6.138797, 3.760642, 19.219195], [9.071398, 0.880246, 19.304196], [3.259021, 0.922638, 19.201838], [3.287929, 3.785333, 19.217195], [0.044149, 0.006647, 0.037061], [10.552473, -0.576374, 21.297461], [10.544085, 2.353281, 21.282329], [2.944232, 2.923428, 0.034367], [2.945911, 5.860192, 0.026918], [1.545036, 1.422941, 2.106635], [10.201546, 1.491905, 2.107289], [10.24324, 4.353053, 2.098358], [4.406555, 4.419346, 2.008125], [7.34774, 1.519028, 2.091974], [2.947424, 3.002904, 4.083134], [3.020368, 5.886723, 4.078994], [5.815873, 2.956614, 4.073942], [8.802128, -0.052425, 4.078625], [8.774095, 2.929429, 4.439434], [2.675358, 1.986453, 14.725562], [10.838888, 3.244293, 14.723027], [4.337225, 4.324567, 14.726004], [6.679607, 2.660733, 14.722465], [9.055019, 0.870735, 15.088959], [4.672584, 2.327664, 12.640711], [4.135537, 6.399928, 12.737036], [9.348079, -1.127522, 12.739977], [8.745992, 2.869645, 12.720274], [11.041315, 1.171021, 12.740012], [9.629499, -3.214859, 10.644815], [9.05018, 0.860185, 10.638087], [2.617205, 2.041892, 10.650054], [10.809111, 3.195302, 10.646882], [4.378707, 4.376587, 10.654134], [8.756546, 2.91475, 8.654249], [2.386873, 4.059838, 8.557321], [4.677553, 2.367534, 8.569028], [4.074992, 6.362377, 8.556598], [9.292478, -1.165193, 8.553785], [10.750418, 3.241675, 6.570065], [4.39216, 4.383753, 6.210693], [6.747116, 2.569546, 6.576571], [9.08459, 0.918796, 6.578627], [2.577714, 1.991909, 6.557316], [4.703818, -0.642397, 17.217188], [10.515865, 5.247938, 16.857821], [7.606779, -0.525457, 17.221029], [1.8306, -0.567627, 17.217872], [7.545585, 5.243591, 17.217134], [6.111742, 0.902967, 19.207544], [9.062783, -2.074538, 19.232057], [6.154642, 6.714639, 19.292471], [9.084359, 3.845621, 19.207387], [9.11875, 6.699369, 19.202056], [5.870624, 2.941992, 0.02368], [7.628456, 5.278479, 21.301501], [4.699505, -0.570555, 21.288015], [8.773037, 5.844357, 0.030014], [5.848639, 0.020526, 0.023989], [7.385565, 4.381229, 2.106298], [4.345505, -1.400345, 2.110403], [4.398692, 1.453984, 2.103087], [7.314232, -1.434687, 2.008638], [4.418479, 7.330496, 2.059853], [8.779922, 5.921235, 4.084977], [5.933774, 0.047256, 4.089738], [11.662783, 5.835029, 4.054315], [5.861066, 5.823186, 4.058555], [2.921075, -0.007183, 4.409159], [8.510084, 4.905796, 14.718997], [5.008113, 0.331819, 14.719006], [7.250278, -1.503218, 14.726994], [9.587801, -3.172566, 14.723035], [6.135226, 6.706398, 15.084918], [10.505685, 5.24479, 12.639888], [7.053605, 0.569939, 12.734236], [6.432761, 4.706757, 12.738265], [2.911283, -0.048706, 12.724353], [5.21101, -1.743138, 12.735089], [6.713788, 2.618627, 10.645224], [6.131885, 6.694495, 10.638556], [8.451403, 4.960967, 10.645222], [4.976297, 0.27753, 10.646307], [7.296912, -1.454784, 10.649864], [2.922697, 0.000325, 8.653337], [5.303962, -1.769461, 8.553247], [10.51329, 5.285689, 8.563469], [6.989214, 0.530289, 8.553914], [6.376233, 4.666565, 8.558104], [4.903912, 0.32921, 6.565442], [7.312412, -1.457852, 6.203841], [3.83564, 8.40182, 6.571319], [6.170644, 6.746674, 6.577812], [8.412868, 4.910527, 6.56343]]}, "relaxed_by_dft_angstrom": {"symbols": ["Au", "Au", "Au", "Au", "Au", "Au", "Au", "Au", "Au", "Au", "Au", "Au", "Au", "Au", "Au", "Au", "Au", "Au", "Au", "Au", "Au", "Au", "Au", "Au", "Au", "Au", "Au", "Au", "Au", "Au", "Au", "Au", "Au", "Au", "Au", "Au", "Au", "Au", "Au", "Au", "Au", "Au", "Au", "Au", "Au", "Au", "Au", "Au", "Au", "Au", "Au", "Au", "Au", "Au", "Au", "Au", "Au", "Au", "Au", "Au", "Au", "Au", "Au", "Au", "Au", "Au", "Au", "Au", "Au", "Pd", "Au", "Au", "Au", "Au", "Au", "Au", "Au", "Au", "Au", "Au", "Au", "Au", "Au", "Au", "Au", "Au", "Au", "Au", "Au", "Au", "Au", "Au", "Au", "Au", "Au", "Au", "Au", "Au", "Au", "Au"], "cell": [[8.748961, -2.91632, 0.0], [2.91632, 8.748961, 0.0], [1.749792, -0.583264, 21.268301]], "positions": [[10.534049, 2.273781, 17.224733], [4.686297, 2.331627, 16.856394], [4.682803, 5.309265, 17.217303], [7.664553, 2.345263, 17.221837], [10.467619, -0.586561, 17.227989], [11.944969, 3.823667, 19.202126], [6.138797, 3.760642, 19.219195], [9.071398, 0.880246, 19.304196], [3.259021, 0.922638, 19.201838], [3.287929, 3.785333, 19.217195], [0.044149, 0.006647, 0.037061], [10.552473, -0.576374, 21.297461], [10.544085, 2.353281, 21.282329], [2.944232, 2.923428, 0.034367], [2.945911, 5.860192, 0.026918], [1.545036, 1.422941, 2.106635], [10.201546, 1.491905, 2.107289], [10.24324, 4.353053, 2.098358], [4.406555, 4.419346, 2.008125], [7.34774, 1.519028, 2.091974], [2.947424, 3.002904, 4.083134], [3.020368, 5.886723, 4.078994], [5.815873, 2.956614, 4.073942], [8.802128, -0.052425, 4.078625], [8.774095, 2.929429, 4.439434], [2.675358, 1.986453, 14.725562], [10.838888, 3.244293, 14.723027], [4.337225, 4.324567, 14.726004], [6.679607, 2.660733, 14.722465], [9.055019, 0.870735, 15.088959], [4.672584, 2.327664, 12.640711], [4.135537, 6.399928, 12.737036], [9.348079, -1.127522, 12.739977], [8.745992, 2.869645, 12.720274], [11.041315, 1.171021, 12.740012], [9.629499, -3.214859, 10.644815], [9.05018, 0.860185, 10.638087], [2.617205, 2.041892, 10.650054], [10.809111, 3.195302, 10.646882], [4.378707, 4.376587, 10.654134], [8.756546, 2.91475, 8.654249], [2.386873, 4.059838, 8.557321], [4.677553, 2.367534, 8.569028], [4.074992, 6.362377, 8.556598], [9.292478, -1.165193, 8.553785], [10.750418, 3.241675, 6.570065], [4.39216, 4.383753, 6.210693], [6.747116, 2.569546, 6.576571], [9.08459, 0.918796, 6.578627], [2.577714, 1.991909, 6.557316], [4.703818, -0.642397, 17.217188], [10.515865, 5.247938, 16.857821], [7.606779, -0.525457, 17.221029], [1.8306, -0.567627, 17.217872], [7.545585, 5.243591, 17.217134], [6.111742, 0.902967, 19.207544], [9.062783, -2.074538, 19.232057], [6.154642, 6.714639, 19.292471], [9.084359, 3.845621, 19.207387], [9.11875, 6.699369, 19.202056], [5.870624, 2.941992, 0.02368], [7.628456, 5.278479, 21.301501], [4.699505, -0.570555, 21.288015], [8.773037, 5.844357, 0.030014], [5.848639, 0.020526, 0.023989], [7.385565, 4.381229, 2.106298], [4.345505, -1.400345, 2.110403], [4.398692, 1.453984, 2.103087], [7.314232, -1.434687, 2.008638], [4.418479, 7.330496, 2.059853], [8.779922, 5.921235, 4.084977], [5.933774, 0.047256, 4.089738], [11.662783, 5.835029, 4.054315], [5.861066, 5.823186, 4.058555], [2.921075, -0.007183, 4.409159], [8.510084, 4.905796, 14.718997], [5.008113, 0.331819, 14.719006], [7.250278, -1.503218, 14.726994], [9.587801, -3.172566, 14.723035], [6.135226, 6.706398, 15.084918], [10.505685, 5.24479, 12.639888], [7.053605, 0.569939, 12.734236], [6.432761, 4.706757, 12.738265], [2.911283, -0.048706, 12.724353], [5.21101, -1.743138, 12.735089], [6.713788, 2.618627, 10.645224], [6.131885, 6.694495, 10.638556], [8.451403, 4.960967, 10.645222], [4.976297, 0.27753, 10.646307], [7.296912, -1.454784, 10.649864], [2.922697, 0.000325, 8.653337], [5.303962, -1.769461, 8.553247], [10.51329, 5.285689, 8.563469], [6.989214, 0.530289, 8.553914], [6.376233, 4.666565, 8.558104], [4.903912, 0.32921, 6.565442], [7.312412, -1.457852, 6.203841], [3.83564, 8.40182, 6.571319], [6.170644, 6.746674, 6.577812], [8.412868, 4.910527, 6.56343]]}}, {"cell": "Σ5(100) twist boundary with one Pd", "site": "in place of one Au, 0.1 Å from site 1, with like sites only 2.70 Å apart, 10 neighbours at 2.68–2.94 Å and the next at 3.77", "energy_from_the_grain_eV": 0.193, "k_mesh": [4, 4, 2], "energy_eV": -1310169.3920475019, "stress_GPa": [[2.1137, -0.0445, -0.0278], [-0.0445, 1.9983, -0.0608], [-0.0278, -0.0608, 0.3978]], "total_site_moment_bohr_magnetons": 0.0, "start_made_by": "relaxation in the learned potential PET-OMat", "start_angstrom": {"symbols": ["Au", "Au", "Au", "Au", "Au", "Au", "Au", "Au", "Au", "Au", "Au", "Au", "Au", "Au", "Au", "Au", "Au", "Au", "Au", "Au", "Pd", "Au", "Au", "Au", "Au", "Au", "Au", "Au", "Au", "Au", "Au", "Au", "Au", "Au", "Au", "Au", "Au", "Au", "Au", "Au", "Au", "Au", "Au", "Au", "Au", "Au", "Au", "Au", "Au", "Au", "Au", "Au", "Au", "Au", "Au", "Au", "Au", "Au", "Au", "Au", "Au", "Au", "Au", "Au", "Au", "Au", "Au", "Au", "Au", "Au", "Au", "Au", "Au", "Au", "Au", "Au", "Au", "Au", "Au", "Au", "Au", "Au", "Au", "Au", "Au", "Au", "Au", "Au", "Au", "Au", "Au", "Au", "Au", "Au", "Au", "Au", "Au", "Au", "Au", "Au"], "cell": [[8.748961, -2.91632, 0.0], [2.91632, 8.748961, 0.0], [1.749792, -0.583264, 21.268301]], "positions": [[10.530218, 2.251892, 17.212174], [4.682621, 2.324901, 16.852972], [4.67731, 5.29106, 17.221703], [7.657253, 2.318639, 17.219638], [10.450343, -0.619669, 17.215533], [11.931856, 3.789775, 19.208624], [6.130558, 3.727427, 19.214539], [9.065596, 0.851724, 19.30186], [3.249185, 0.889763, 19.197488], [3.27212, 3.745666, 19.196524], [0.025799, -0.02759, 0.032321], [10.541716, -0.614013, 21.290717], [10.530107, 2.310255, 21.290292], [2.934261, 2.880571, 0.023643], [2.924468, 5.805603, 0.015829], [1.532212, 1.405079, 2.119467], [10.197736, 1.428851, 2.1086], [10.210228, 4.297969, 2.104463], [4.395626, 4.347673, 2.010398], [7.349901, 1.474232, 2.114408], [2.960667, 2.944414, 4.027668], [2.97868, 5.769317, 4.077924], [5.778861, 2.879478, 4.09513], [8.837945, -0.103879, 4.116516], [8.755464, 2.916171, 4.437657], [2.687191, 2.013976, 14.717789], [10.845595, 3.2642, 14.724801], [4.344955, 4.344051, 14.716419], [6.686511, 2.685924, 14.721839], [9.054597, 0.876837, 15.084462], [4.682803, 2.351712, 12.637329], [4.144915, 6.432214, 12.737438], [9.359842, -1.096448, 12.737815], [8.754614, 2.8993, 12.716983], [11.050339, 1.205585, 12.73248], [9.644098, -3.170324, 10.645219], [9.059565, 0.902276, 10.635805], [2.628021, 2.088035, 10.64423], [10.824074, 3.236041, 10.639841], [4.387387, 4.415326, 10.651675], [8.773781, 2.958262, 8.655141], [2.401054, 4.120561, 8.5385], [4.680756, 2.415042, 8.56548], [4.09079, 6.412408, 8.548947], [9.313027, -1.101504, 8.557759], [10.769852, 3.327712, 6.555122], [4.358022, 4.368034, 6.18701], [6.760037, 2.641468, 6.593275], [9.097151, 0.982346, 6.567472], [2.575904, 2.062209, 6.527427], [4.695647, -0.666043, 17.211199], [10.512438, 5.241554, 16.854648], [7.594061, -0.543744, 17.222274], [1.818053, -0.597575, 17.223356], [7.536742, 5.215445, 17.214957], [6.104103, 0.870713, 19.2048], [9.04639, -2.101028, 19.226627], [6.148262, 6.685338, 19.299951], [9.080903, 3.810228, 19.20155], [9.108088, 6.665612, 19.20255], [5.858328, 2.889319, 0.02628], [7.619718, 5.221744, 21.293733], [4.699819, -0.603726, 21.284461], [8.764283, 5.80647, 0.035051], [5.844075, -0.0164, 0.038307], [7.347493, 4.329338, 2.113232], [4.350896, -1.456695, 2.114095], [4.381866, 1.397088, 2.120707], [7.328361, -1.472125, 2.020018], [4.413834, 7.296107, 2.102814], [8.762837, 5.878459, 4.077064], [5.946912, -0.013648, 4.094274], [11.618322, 5.767522, 4.090424], [5.859271, 5.758958, 4.099312], [2.933041, 0.03423, 4.431849], [8.517378, 4.93157, 14.714797], [5.016661, 0.346891, 14.725026], [7.260772, -1.488116, 14.715743], [9.600622, -3.14681, 14.724109], [6.136383, 6.710977, 15.084838], [10.516847, 5.269314, 12.636451], [7.061482, 0.599924, 12.734378], [6.442261, 4.734474, 12.735025], [2.922934, -0.018986, 12.721632], [5.219068, -1.712168, 12.729924], [6.723918, 2.658115, 10.641306], [6.141176, 6.735063, 10.638294], [8.462131, 5.002456, 10.641733], [4.99025, 0.319188, 10.640998], [7.308676, -1.415567, 10.649064], [2.939709, 0.052395, 8.649716], [5.309014, -1.710067, 8.549733], [10.528992, 5.338792, 8.570516], [7.003378, 0.575247, 8.544462], [6.379048, 4.721265, 8.563794], [4.918818, 0.405588, 6.55321], [7.308741, -1.440283, 6.221329], [3.862478, 8.478425, 6.589169], [6.180218, 6.798087, 6.568081], [8.42003, 4.958325, 6.58515]]}, "relaxed_by_dft_angstrom": {"symbols": ["Au", "Au", "Au", "Au", "Au", "Au", "Au", "Au", "Au", "Au", "Au", "Au", "Au", "Au", "Au", "Au", "Au", "Au", "Au", "Au", "Pd", "Au", "Au", "Au", "Au", "Au", "Au", "Au", "Au", "Au", "Au", "Au", "Au", "Au", "Au", "Au", "Au", "Au", "Au", "Au", "Au", "Au", "Au", "Au", "Au", "Au", "Au", "Au", "Au", "Au", "Au", "Au", "Au", "Au", "Au", "Au", "Au", "Au", "Au", "Au", "Au", "Au", "Au", "Au", "Au", "Au", "Au", "Au", "Au", "Au", "Au", "Au", "Au", "Au", "Au", "Au", "Au", "Au", "Au", "Au", "Au", "Au", "Au", "Au", "Au", "Au", "Au", "Au", "Au", "Au", "Au", "Au", "Au", "Au", "Au", "Au", "Au", "Au", "Au", "Au"], "cell": [[8.748961, -2.91632, 0.0], [2.91632, 8.748961, 0.0], [1.749792, -0.583264, 21.268301]], "positions": [[10.530218, 2.251892, 17.212174], [4.682621, 2.324901, 16.852972], [4.67731, 5.29106, 17.221703], [7.657253, 2.318639, 17.219638], [10.450343, -0.619669, 17.215533], [11.931856, 3.789775, 19.208624], [6.130558, 3.727427, 19.214539], [9.065596, 0.851724, 19.30186], [3.249185, 0.889763, 19.197488], [3.27212, 3.745666, 19.196524], [0.025799, -0.02759, 0.032321], [10.541716, -0.614013, 21.290717], [10.530107, 2.310255, 21.290292], [2.934261, 2.880571, 0.023643], [2.924468, 5.805603, 0.015829], [1.532212, 1.405079, 2.119467], [10.197736, 1.428851, 2.1086], [10.210228, 4.297969, 2.104463], [4.395626, 4.347673, 2.010398], [7.349901, 1.474232, 2.114408], [2.960667, 2.944414, 4.027668], [2.97868, 5.769317, 4.077924], [5.778861, 2.879478, 4.09513], [8.837945, -0.103879, 4.116516], [8.755464, 2.916171, 4.437657], [2.687191, 2.013976, 14.717789], [10.845595, 3.2642, 14.724801], [4.344955, 4.344051, 14.716419], [6.686511, 2.685924, 14.721839], [9.054597, 0.876837, 15.084462], [4.682803, 2.351712, 12.637329], [4.144915, 6.432214, 12.737438], [9.359842, -1.096448, 12.737815], [8.754614, 2.8993, 12.716983], [11.050339, 1.205585, 12.73248], [9.644098, -3.170324, 10.645219], [9.059565, 0.902276, 10.635805], [2.628021, 2.088035, 10.64423], [10.824074, 3.236041, 10.639841], [4.387387, 4.415326, 10.651675], [8.773781, 2.958262, 8.655141], [2.401054, 4.120561, 8.5385], [4.680756, 2.415042, 8.56548], [4.09079, 6.412408, 8.548947], [9.313027, -1.101504, 8.557759], [10.769852, 3.327712, 6.555122], [4.358022, 4.368034, 6.18701], [6.760037, 2.641468, 6.593275], [9.097151, 0.982346, 6.567472], [2.575904, 2.062209, 6.527427], [4.695647, -0.666043, 17.211199], [10.512438, 5.241554, 16.854648], [7.594061, -0.543744, 17.222274], [1.818053, -0.597575, 17.223356], [7.536742, 5.215445, 17.214957], [6.104103, 0.870713, 19.2048], [9.04639, -2.101028, 19.226627], [6.148262, 6.685338, 19.299951], [9.080903, 3.810228, 19.20155], [9.108088, 6.665612, 19.20255], [5.858328, 2.889319, 0.02628], [7.619718, 5.221744, 21.293733], [4.699819, -0.603726, 21.284461], [8.764283, 5.80647, 0.035051], [5.844075, -0.0164, 0.038307], [7.347493, 4.329338, 2.113232], [4.350896, -1.456695, 2.114095], [4.381866, 1.397088, 2.120707], [7.328361, -1.472125, 2.020018], [4.413834, 7.296107, 2.102814], [8.762837, 5.878459, 4.077064], [5.946912, -0.013648, 4.094274], [11.618322, 5.767522, 4.090424], [5.859271, 5.758958, 4.099312], [2.933041, 0.03423, 4.431849], [8.517378, 4.93157, 14.714797], [5.016661, 0.346891, 14.725026], [7.260772, -1.488116, 14.715743], [9.600622, -3.14681, 14.724109], [6.136383, 6.710977, 15.084838], [10.516847, 5.269314, 12.636451], [7.061482, 0.599924, 12.734378], [6.442261, 4.734474, 12.735025], [2.922934, -0.018986, 12.721632], [5.219068, -1.712168, 12.729924], [6.723918, 2.658115, 10.641306], [6.141176, 6.735063, 10.638294], [8.462131, 5.002456, 10.641733], [4.99025, 0.319188, 10.640998], [7.308676, -1.415567, 10.649064], [2.939709, 0.052395, 8.649716], [5.309014, -1.710067, 8.549733], [10.528992, 5.338792, 8.570516], [7.003378, 0.575247, 8.544462], [6.379048, 4.721265, 8.563794], [4.918818, 0.405588, 6.55321], [7.308741, -1.440283, 6.221329], [3.862478, 8.478425, 6.589169], [6.180218, 6.798087, 6.568081], [8.42003, 4.958325, 6.58515]]}}], "run_times": ["r²SCAN equation of state in the DFT code (1 atoms): 14 s on 16 vCPUs (Intel Xeon).", "vibrations with the learned potential PET-OMat (108 atoms): 68 s on 16 vCPUs (Intel Xeon).", "search for sites, and vibrations, with the learned potential PET-OMat, 4 runs (96 to 108 atoms): 79 to 242 s each on 16 vCPUs (AMD EPYC).", "r²SCAN relaxation, 7 runs (96 to 108 atoms): 134 to 301 s each on 16 vCPUs (AMD EPYC, Intel Xeon).", "search for the boundary's structure with the learned potential PET-OMat, 3 runs (96 to 100 atoms): 54 to 71 s each on 16 vCPUs (AMD EPYC, Intel Xeon).", "r²SCAN relaxation, 7 runs (96 to 100 atoms): 125 to 191 s each on 60 vCPUs (AMD EPYC)."]}